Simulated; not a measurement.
{"series": "Added H atoms in amorphous In–Ga–Zn oxides in which Zn is 1/3 of the cations", "what_changes": "how much of the rest is Ga, in place of In, and the rate of cooling where the members' names differ in it", "about": "These values are gathered from the members' own records, and the series may have further members that aren't given here. A pair of members is compared in the methods that have both. The methods disagree on it if two put it in opposite orders, each by more than any stated margin, and it's otherwise too close to tell if one is within that margin. Signs are counted likewise. A percentage is null where the mean size is within the margin. Agreement between methods doesn't show that they're right.", "quantities": [{"quantity": "the share of sites that aren't at charge +1 with the Fermi level at the conduction edge, before any hop, in %", "methods_and_checks": ["Plane-wave PAW DFT, in periodic amorphous cells of about 72 metal atoms that a learned potential quenched and r²SCAN relaxed. r²SCAN found the structures, and the hybrids are single points there. DD-PBE0 has 1/ε∞ of exact exchange, and HISS is a double range-separated hybrid. \"HSE06, relaxed\" is no single point, but has each structure converged again in HSE06. At each charge DFT relaxed starting structures about the site, and for a full shell that stayed there a learned potential proposed more. The lowest form at the site was taken, which needn't be the lowest in the cell. Where hops were searched, it then settled, step by step, into any lower minimum that it reaches with its electrons kept, either over less than 0.2 eV or, if that minimum is no hop away, by a way no higher than its lowest hop. Values are for the settled form unless they say otherwise. H was searched throughout one sphere, of radius 3.5 Å about an O, so its forms lie at different places. At +1 it's a hydroxyl. At −1 it was searched as H⁻ on metal, and separately as a hydroxyl beside two electrons that metals trap within 4.2 Å of the H, and a level takes the lower of those in each method unless it says otherwise. That second search mostly began by drawing two metals together as the O between them made way. It had no learned potential, hops or settling, so how fast its form arises is unknown, and charge 0 wasn't started from it. A formation energy has the Fermi level at the conduction edge, counts O from ½O₂ and H from ½H₂ at rest, and has Kumagai and Oba's correction for a charge's images. A level (q/q′) is the Fermi level at which those charges tie. Levels are counted from the same method's conduction edge in the perfect cell, with its atoms at rest, so a negative one is in the gap and a positive one in the band. A site that traps nothing in r²SCAN counts as a donor in the hybrids too, in which no search was made. From each method's conduction edge, 29 levels lay on average 0.57 eV higher in r²SCAN than in the RPA with G₀W₀'s edge, and 0.40 higher in HSE06 (19 and 14% of G₀W₀'s gap). DD-PBE0's and HISS's differed from the RPA's by 2 and 5% of it (root mean squares), though their gaps are 17% wider. In a larger sample r²SCAN's offset from the RPA was about 60% greater in Ga₂O₃ than in In-rich films, and HSE06's 35% (from seven and eight levels), so both probably understate a fall in levels with Ga. Shallow forms may ionise in a larger cell, and are commonest in films with little Ga. We found no measured thermodynamic level or formation energy of this defect in an amorphous film, so those and their trends with composition are unchecked. r²SCAN and HSE06 make H a shallow donor in crystalline ZnO, In₂O₃ and β-Ga₂O₃, as H or muonium is observed to be, while DD-PBE0 and HISS put its (+1/−1) level 0.3 eV under β-Ga₂O₃'s conduction edge. In dense amorphous InGaZnO₄ each method makes the lowest H⁺ stabler than the lowest H⁻ up to the conduction edge, in all eight cells, and in HSE06 no neutral atom was stable at any of 58 sites, as measured carriers and muons imply. A hydroxyl beside two trapped electrons, which was searched after that check, is stabler than the cell's lowest H⁺ at the edge in one of them in DD-PBE0 and HISS, and in none in r²SCAN or HSE06. With no bar set, H⁻'s filled level there (at the 50 or so sites where it stood out from the valence band) was on average 27% shallower in HSE06 than a measured state that grows with H but may be OH's, and 3 to 6% deeper in HISS and DD-PBE0. Five of hydrogen's harmonic wavenumbers in crystalline ZnO and In₂O₃ were 5.3% from measured ones in r²SCAN (root mean square, with the stretches' anharmonicity taken out), which just misses our bar of 5%. HSE06's gap of amorphous InGaZnO₄ is 21% under measured ones, and DD-PBE0's and HISS's are 8 to 9% over."], "members": [{"member": "In:Ga:Zn = 2:0:1, cooled at 30 K/ps", "note": "Of 32 sites.", "r²SCAN": 0.0, "HSE06": 0.0, "DD-PBE0": 0.0, "HISS": 0.0}, {"member": "In:Ga:Zn = 5:1:3, cooled at 10 K/ps", "note": "Of 24 sites.", "r²SCAN": 0.0, "HSE06": 0.0, "DD-PBE0": 0.0, "HISS": 0.0}, {"member": "In:Ga:Zn = 3:1:2, cooled at 10 K/ps", "note": "Of 28 sites.", "r²SCAN": 0.0, "HSE06": 0.0, "DD-PBE0": 0.0, "HISS": 0.0}, {"member": "In:Ga:Zn = 4:2:3, cooled at 10 K/ps", "note": "Of 24 sites.", "r²SCAN": 0.0, "HSE06": 0.0, "DD-PBE0": 4.0, "HISS": 4.0}, {"member": "In:Ga:Zn = 1:1:1, cooled at 10 K/ps", "note": "Of 64 sites.", "r²SCAN": 0.0, "HSE06": 0.0, "DD-PBE0": 11.0, "HISS": 6.0}, {"member": "In:Ga:Zn = 1:3:2, cooled at 10 K/ps", "note": "Of 32 sites.", "r²SCAN": 0.0, "HSE06": 0.0, "DD-PBE0": 66.0, "HISS": 25.0}, {"member": "In:Ga:Zn = 0:2:1, cooled at 10 K/ps", "note": "Of 32 sites.", "r²SCAN": 0.0, "HSE06": 22.0, "DD-PBE0": 97.0, "HISS": 88.0}], "agreement": {"margin": 14.0, "all methods": {"on_each_member's_sign": {"agree": 0, "disagree": 0, "too_close_to_tell": 7}, "on_each_pair's_order": {"agree": 0, "disagree": 0, "too_close_to_tell": 21}}, "HSE06 against r²SCAN": {"on_each_member's_sign": {"agree": 0, "disagree": 0, "too_close_to_tell": 7}, "on_each_pair's_order": {"agree": 0, "disagree": 0, "too_close_to_tell": 21}, "mean_difference": 3.14, "mean_absolute_difference_as_percent_of_the_mean_size": null, "mean_absolute_difference_in_changes_between_members_as_percent_of_their_mean_size": null}, "DD-PBE0 against r²SCAN": {"on_each_member's_sign": {"agree": 0, "disagree": 0, "too_close_to_tell": 7}, "on_each_pair's_order": {"agree": 0, "disagree": 0, "too_close_to_tell": 21}, "mean_difference": 25.4, "mean_absolute_difference_as_percent_of_the_mean_size": null, "mean_absolute_difference_in_changes_between_members_as_percent_of_their_mean_size": null}, "HISS against r²SCAN": {"on_each_member's_sign": {"agree": 0, "disagree": 0, "too_close_to_tell": 7}, "on_each_pair's_order": {"agree": 0, "disagree": 0, "too_close_to_tell": 21}, "mean_difference": 17.6, "mean_absolute_difference_as_percent_of_the_mean_size": null, "mean_absolute_difference_in_changes_between_members_as_percent_of_their_mean_size": null}}}, {"quantity": "the mean over sites of the level (+1/−1) from the conduction edge, in eV", "methods_and_checks": ["Plane-wave PAW DFT, in periodic amorphous cells of about 72 metal atoms that a learned potential quenched and r²SCAN relaxed. r²SCAN found the structures, and the hybrids are single points there. DD-PBE0 has 1/ε∞ of exact exchange, and HISS is a double range-separated hybrid. \"HSE06, relaxed\" is no single point, but has each structure converged again in HSE06. At each charge DFT relaxed starting structures about the site, and for a full shell that stayed there a learned potential proposed more. The lowest form at the site was taken, which needn't be the lowest in the cell. Where hops were searched, it then settled, step by step, into any lower minimum that it reaches with its electrons kept, either over less than 0.2 eV or, if that minimum is no hop away, by a way no higher than its lowest hop. Values are for the settled form unless they say otherwise. H was searched throughout one sphere, of radius 3.5 Å about an O, so its forms lie at different places. At +1 it's a hydroxyl. At −1 it was searched as H⁻ on metal, and separately as a hydroxyl beside two electrons that metals trap within 4.2 Å of the H, and a level takes the lower of those in each method unless it says otherwise. That second search mostly began by drawing two metals together as the O between them made way. It had no learned potential, hops or settling, so how fast its form arises is unknown, and charge 0 wasn't started from it. A formation energy has the Fermi level at the conduction edge, counts O from ½O₂ and H from ½H₂ at rest, and has Kumagai and Oba's correction for a charge's images. A level (q/q′) is the Fermi level at which those charges tie. Levels are counted from the same method's conduction edge in the perfect cell, with its atoms at rest, so a negative one is in the gap and a positive one in the band. A site that has no such form, as one that traps nothing, has no value. Two sites of a cell that give the same values, as where they lead to one form, count once. The methods share their sites, so they can agree on a difference that is only the sites' scatter, and the margin is only about one standard error of a difference. From each method's conduction edge, 29 levels lay on average 0.57 eV higher in r²SCAN than in the RPA with G₀W₀'s edge, and 0.40 higher in HSE06 (19 and 14% of G₀W₀'s gap). DD-PBE0's and HISS's differed from the RPA's by 2 and 5% of it (root mean squares), though their gaps are 17% wider. In a larger sample r²SCAN's offset from the RPA was about 60% greater in Ga₂O₃ than in In-rich films, and HSE06's 35% (from seven and eight levels), so both probably understate a fall in levels with Ga. Shallow forms may ionise in a larger cell, and are commonest in films with little Ga. We found no measured thermodynamic level or formation energy of this defect in an amorphous film, so those and their trends with composition are unchecked. r²SCAN and HSE06 make H a shallow donor in crystalline ZnO, In₂O₃ and β-Ga₂O₃, as H or muonium is observed to be, while DD-PBE0 and HISS put its (+1/−1) level 0.3 eV under β-Ga₂O₃'s conduction edge. In dense amorphous InGaZnO₄ each method makes the lowest H⁺ stabler than the lowest H⁻ up to the conduction edge, in all eight cells, and in HSE06 no neutral atom was stable at any of 58 sites, as measured carriers and muons imply. A hydroxyl beside two trapped electrons, which was searched after that check, is stabler than the cell's lowest H⁺ at the edge in one of them in DD-PBE0 and HISS, and in none in r²SCAN or HSE06. With no bar set, H⁻'s filled level there (at the 50 or so sites where it stood out from the valence band) was on average 27% shallower in HSE06 than a measured state that grows with H but may be OH's, and 3 to 6% deeper in HISS and DD-PBE0. Five of hydrogen's harmonic wavenumbers in crystalline ZnO and In₂O₃ were 5.3% from measured ones in r²SCAN (root mean square, with the stretches' anharmonicity taken out), which just misses our bar of 5%. HSE06's gap of amorphous InGaZnO₄ is 21% under measured ones, and DD-PBE0's and HISS's are 8 to 9% over."], "members": [{"member": "In:Ga:Zn = 2:0:1, cooled at 30 K/ps", "note": "Over 26 of 32 sites, with a standard error of about 0.05. At 17 of those 26 sites it rests on a form that is shallow in r²SCAN, with a filled level over the conduction edge or within 0.3 eV of it, and half or more of such forms ionised in a larger cell.", "r²SCAN": 1.15, "HSE06": 1.01, "DD-PBE0": 0.73, "HISS": 0.73, "HSE06, relaxed": 0.96}, {"member": "In:Ga:Zn = 5:1:3, cooled at 10 K/ps", "note": "Over 21 of 24 sites, with a standard error of about 0.03. At 16 of those 21 sites it rests on a form that is shallow in r²SCAN, with a filled level over the conduction edge or within 0.3 eV of it, and half or more of such forms ionised in a larger cell.", "r²SCAN": 1.08, "HSE06": 0.94, "DD-PBE0": 0.63, "HISS": 0.7, "HSE06, relaxed": 0.89}, {"member": "In:Ga:Zn = 3:1:2, cooled at 10 K/ps", "note": "Over 24 of 28 sites, with a standard error of about 0.05. At 11 of those 24 sites it rests on a form that is shallow in r²SCAN, with a filled level over the conduction edge or within 0.3 eV of it, and half or more of such forms ionised in a larger cell.", "r²SCAN": 1.07, "HSE06": 0.92, "DD-PBE0": 0.59, "HISS": 0.61, "HSE06, relaxed": 0.88}, {"member": "In:Ga:Zn = 4:2:3, cooled at 10 K/ps", "note": "Over 22 of 24 sites, with a standard error of about 0.05. At 14 of those 22 sites it rests on a form that is shallow in r²SCAN, with a filled level over the conduction edge or within 0.3 eV of it, and half or more of such forms ionised in a larger cell.", "r²SCAN": 0.97, "HSE06": 0.79, "DD-PBE0": 0.43, "HISS": 0.49, "HSE06, relaxed": 0.74}, {"member": "In:Ga:Zn = 1:1:1, cooled at 10 K/ps", "note": "Over 62 of 64 sites, with a standard error of about 0.03. At 23 of those 62 sites it rests on a form that is shallow in r²SCAN, with a filled level over the conduction edge or within 0.3 eV of it, and half or more of such forms ionised in a larger cell.", "r²SCAN": 0.87, "HSE06": 0.68, "DD-PBE0": 0.29, "HISS": 0.39, "HSE06, relaxed": 0.64}, {"member": "In:Ga:Zn = 1:3:2, cooled at 10 K/ps", "note": "Over 31 of 32 sites, with a standard error of about 0.03. At 3 of those 31 sites it rests on a form that is shallow in r²SCAN, with a filled level over the conduction edge or within 0.3 eV of it, and half or more of such forms ionised in a larger cell.", "r²SCAN": 0.62, "HSE06": 0.4, "DD-PBE0": -0.06, "HISS": 0.1, "HSE06, relaxed": 0.36}, {"member": "In:Ga:Zn = 0:2:1, cooled at 10 K/ps", "note": "Over 31 of 32 sites, with a standard error of about 0.03.", "r²SCAN": 0.39, "HSE06": 0.15, "DD-PBE0": -0.37, "HISS": -0.15, "HSE06, relaxed": 0.13}], "agreement": {"margin": 0.07, "all methods": {"on_each_member's_sign": {"agree": 5, "disagree": 1, "too_close_to_tell": 1}, "on_each_pair's_order": {"agree": 19, "disagree": 0, "too_close_to_tell": 2}}, "HSE06 against r²SCAN": {"on_each_member's_sign": {"agree": 7, "disagree": 0}, "on_each_pair's_order": {"agree": 19, "disagree": 0, "too_close_to_tell": 2}, "mean_difference": -0.18, "mean_absolute_difference_as_percent_of_the_mean_size": 20.5, "mean_absolute_difference_in_changes_between_members_as_percent_of_their_mean_size": 14.7}, "DD-PBE0 against r²SCAN": {"on_each_member's_sign": {"agree": 5, "disagree": 1, "too_close_to_tell": 1}, "on_each_pair's_order": {"agree": 19, "disagree": 0, "too_close_to_tell": 2}, "mean_difference": -0.559, "mean_absolute_difference_as_percent_of_the_mean_size": 63.6, "mean_absolute_difference_in_changes_between_members_as_percent_of_their_mean_size": 46.5}, "HISS against r²SCAN": {"on_each_member's_sign": {"agree": 6, "disagree": 1}, "on_each_pair's_order": {"agree": 19, "disagree": 0, "too_close_to_tell": 2}, "mean_difference": -0.469, "mean_absolute_difference_as_percent_of_the_mean_size": 53.3, "mean_absolute_difference_in_changes_between_members_as_percent_of_their_mean_size": 20.6}, "HSE06, relaxed against r²SCAN": {"on_each_member's_sign": {"agree": 7, "disagree": 0}, "on_each_pair's_order": {"agree": 19, "disagree": 0, "too_close_to_tell": 2}, "mean_difference": -0.221, "mean_absolute_difference_as_percent_of_the_mean_size": 25.2, "mean_absolute_difference_in_changes_between_members_as_percent_of_their_mean_size": 11.5}}}, {"quantity": "the mean over sites of the level (+1/−1) from the conduction edge once each charge has made the most downhill of its lowest few hops, if any, in eV", "methods_and_checks": ["Plane-wave PAW DFT, in periodic amorphous cells of about 72 metal atoms that a learned potential quenched and r²SCAN relaxed. r²SCAN found the structures, and the hybrids are single points there. DD-PBE0 has 1/ε∞ of exact exchange, and HISS is a double range-separated hybrid. \"HSE06, relaxed\" is no single point, but has each structure converged again in HSE06. At each charge DFT relaxed starting structures about the site, and for a full shell that stayed there a learned potential proposed more. The lowest form at the site was taken, which needn't be the lowest in the cell. Where hops were searched, it then settled, step by step, into any lower minimum that it reaches with its electrons kept, either over less than 0.2 eV or, if that minimum is no hop away, by a way no higher than its lowest hop. Values are for the settled form unless they say otherwise. H was searched throughout one sphere, of radius 3.5 Å about an O, so its forms lie at different places. At +1 it's a hydroxyl. At −1 it was searched as H⁻ on metal, and separately as a hydroxyl beside two electrons that metals trap within 4.2 Å of the H, and a level takes the lower of those in each method unless it says otherwise. That second search mostly began by drawing two metals together as the O between them made way. It had no learned potential, hops or settling, so how fast its form arises is unknown, and charge 0 wasn't started from it. A formation energy has the Fermi level at the conduction edge, counts O from ½O₂ and H from ½H₂ at rest, and has Kumagai and Oba's correction for a charge's images. A level (q/q′) is the Fermi level at which those charges tie. Levels are counted from the same method's conduction edge in the perfect cell, with its atoms at rest, so a negative one is in the gap and a positive one in the band. A site that has no such form, as one that traps nothing, has no value. Two sites of a cell that give the same values, as where they lead to one form, count once. The methods share their sites, so they can agree on a difference that is only the sites' scatter, and the margin is only about one standard error of a difference. From each method's conduction edge, 29 levels lay on average 0.57 eV higher in r²SCAN than in the RPA with G₀W₀'s edge, and 0.40 higher in HSE06 (19 and 14% of G₀W₀'s gap). DD-PBE0's and HISS's differed from the RPA's by 2 and 5% of it (root mean squares), though their gaps are 17% wider. In a larger sample r²SCAN's offset from the RPA was about 60% greater in Ga₂O₃ than in In-rich films, and HSE06's 35% (from seven and eight levels), so both probably understate a fall in levels with Ga. Shallow forms may ionise in a larger cell, and are commonest in films with little Ga. We found no measured thermodynamic level or formation energy of this defect in an amorphous film, so those and their trends with composition are unchecked. r²SCAN and HSE06 make H a shallow donor in crystalline ZnO, In₂O₃ and β-Ga₂O₃, as H or muonium is observed to be, while DD-PBE0 and HISS put its (+1/−1) level 0.3 eV under β-Ga₂O₃'s conduction edge. In dense amorphous InGaZnO₄ each method makes the lowest H⁺ stabler than the lowest H⁻ up to the conduction edge, in all eight cells, and in HSE06 no neutral atom was stable at any of 58 sites, as measured carriers and muons imply. A hydroxyl beside two trapped electrons, which was searched after that check, is stabler than the cell's lowest H⁺ at the edge in one of them in DD-PBE0 and HISS, and in none in r²SCAN or HSE06. With no bar set, H⁻'s filled level there (at the 50 or so sites where it stood out from the valence band) was on average 27% shallower in HSE06 than a measured state that grows with H but may be OH's, and 3 to 6% deeper in HISS and DD-PBE0. Five of hydrogen's harmonic wavenumbers in crystalline ZnO and In₂O₃ were 5.3% from measured ones in r²SCAN (root mean square, with the stretches' anharmonicity taken out), which just misses our bar of 5%. HSE06's gap of amorphous InGaZnO₄ is 21% under measured ones, and DD-PBE0's and HISS's are 8 to 9% over."], "members": [{"member": "In:Ga:Zn = 2:0:1, cooled at 30 K/ps", "note": "Over 26 of 32 sites, with a standard error of about 0.05. At 17 of those 26 sites it rests on a form that is shallow in r²SCAN, with a filled level over the conduction edge or within 0.3 eV of it, and half or more of such forms ionised in a larger cell.", "r²SCAN": 1.16, "HSE06": 1.02, "DD-PBE0": 0.73, "HISS": 0.74, "HSE06, relaxed": 0.97}, {"member": "In:Ga:Zn = 5:1:3, cooled at 10 K/ps", "note": "Over 21 of 24 sites, with a standard error of about 0.04. At 16 of those 21 sites it rests on a form that is shallow in r²SCAN, with a filled level over the conduction edge or within 0.3 eV of it, and half or more of such forms ionised in a larger cell.", "r²SCAN": 1.09, "HSE06": 0.95, "DD-PBE0": 0.64, "HISS": 0.7, "HSE06, relaxed": 0.91}, {"member": "In:Ga:Zn = 3:1:2, cooled at 10 K/ps", "note": "Over 28 of 28 sites, with a standard error of about 0.04. At 14 of those 28 sites it rests on a form that is shallow in r²SCAN, with a filled level over the conduction edge or within 0.3 eV of it, and half or more of such forms ionised in a larger cell.", "r²SCAN": 1.07, "HSE06": 0.92, "DD-PBE0": 0.58, "HISS": 0.61}, {"member": "In:Ga:Zn = 4:2:3, cooled at 10 K/ps", "note": "Over 22 of 24 sites, with a standard error of about 0.05. At 14 of those 22 sites it rests on a form that is shallow in r²SCAN, with a filled level over the conduction edge or within 0.3 eV of it, and half or more of such forms ionised in a larger cell.", "r²SCAN": 1.0, "HSE06": 0.82, "DD-PBE0": 0.46, "HISS": 0.52, "HSE06, relaxed": 0.78}, {"member": "In:Ga:Zn = 1:1:1, cooled at 10 K/ps", "note": "Over 62 of 64 sites, with a standard error of about 0.03. At 23 of those 62 sites it rests on a form that is shallow in r²SCAN, with a filled level over the conduction edge or within 0.3 eV of it, and half or more of such forms ionised in a larger cell.", "r²SCAN": 0.88, "HSE06": 0.7, "DD-PBE0": 0.31, "HISS": 0.4, "HSE06, relaxed": 0.66}, {"member": "In:Ga:Zn = 1:3:2, cooled at 10 K/ps", "note": "Over 31 of 32 sites, with a standard error of about 0.03. At 3 of those 31 sites it rests on a form that is shallow in r²SCAN, with a filled level over the conduction edge or within 0.3 eV of it, and half or more of such forms ionised in a larger cell.", "r²SCAN": 0.63, "HSE06": 0.41, "DD-PBE0": -0.05, "HISS": 0.11, "HSE06, relaxed": 0.38}, {"member": "In:Ga:Zn = 0:2:1, cooled at 10 K/ps", "note": "Over 31 of 32 sites, with a standard error of about 0.04.", "r²SCAN": 0.4, "HSE06": 0.17, "DD-PBE0": -0.36, "HISS": -0.13, "HSE06, relaxed": 0.14}], "agreement": {"margin": 0.06, "all methods": {"on_each_member's_sign": {"agree": 5, "disagree": 1, "too_close_to_tell": 1}, "on_each_pair's_order": {"agree": 19, "disagree": 0, "too_close_to_tell": 2}}, "HSE06 against r²SCAN": {"on_each_member's_sign": {"agree": 7, "disagree": 0}, "on_each_pair's_order": {"agree": 20, "disagree": 0, "too_close_to_tell": 1}, "mean_difference": -0.177, "mean_absolute_difference_as_percent_of_the_mean_size": 19.9, "mean_absolute_difference_in_changes_between_members_as_percent_of_their_mean_size": 13.6}, "DD-PBE0 against r²SCAN": {"on_each_member's_sign": {"agree": 5, "disagree": 1, "too_close_to_tell": 1}, "on_each_pair's_order": {"agree": 20, "disagree": 0, "too_close_to_tell": 1}, "mean_difference": -0.56, "mean_absolute_difference_as_percent_of_the_mean_size": 62.9, "mean_absolute_difference_in_changes_between_members_as_percent_of_their_mean_size": 45.1}, "HISS against r²SCAN": {"on_each_member's_sign": {"agree": 6, "disagree": 1}, "on_each_pair's_order": {"agree": 19, "disagree": 0, "too_close_to_tell": 2}, "mean_difference": -0.469, "mean_absolute_difference_as_percent_of_the_mean_size": 52.6, "mean_absolute_difference_in_changes_between_members_as_percent_of_their_mean_size": 18.9}, "HSE06, relaxed against r²SCAN": {"on_each_member's_sign": {"agree": 6, "disagree": 0}, "on_each_pair's_order": {"agree": 14, "disagree": 0, "too_close_to_tell": 1}, "mean_difference": -0.22, "mean_absolute_difference_as_percent_of_the_mean_size": 25.6, "mean_absolute_difference_in_changes_between_members_as_percent_of_their_mean_size": 10.9}}}, {"quantity": "the mean over sites of the formation energy at charge +1, in eV", "methods_and_checks": ["Plane-wave PAW DFT, in periodic amorphous cells of about 72 metal atoms that a learned potential quenched and r²SCAN relaxed. r²SCAN found the structures, and the hybrids are single points there. DD-PBE0 has 1/ε∞ of exact exchange, and HISS is a double range-separated hybrid. \"HSE06, relaxed\" is no single point, but has each structure converged again in HSE06. At each charge DFT relaxed starting structures about the site, and for a full shell that stayed there a learned potential proposed more. The lowest form at the site was taken, which needn't be the lowest in the cell. Where hops were searched, it then settled, step by step, into any lower minimum that it reaches with its electrons kept, either over less than 0.2 eV or, if that minimum is no hop away, by a way no higher than its lowest hop. Values are for the settled form unless they say otherwise. H was searched throughout one sphere, of radius 3.5 Å about an O, so its forms lie at different places. At +1 it's a hydroxyl. At −1 it was searched as H⁻ on metal, and separately as a hydroxyl beside two electrons that metals trap within 4.2 Å of the H, and a level takes the lower of those in each method unless it says otherwise. That second search mostly began by drawing two metals together as the O between them made way. It had no learned potential, hops or settling, so how fast its form arises is unknown, and charge 0 wasn't started from it. A formation energy has the Fermi level at the conduction edge, counts O from ½O₂ and H from ½H₂ at rest, and has Kumagai and Oba's correction for a charge's images. A level (q/q′) is the Fermi level at which those charges tie. Levels are counted from the same method's conduction edge in the perfect cell, with its atoms at rest, so a negative one is in the gap and a positive one in the band. A site that has no such form, as one that traps nothing, has no value. Two sites of a cell that give the same values, as where they lead to one form, count once. The methods share their sites, so they can agree on a difference that is only the sites' scatter, and the margin is only about one standard error of a difference. From each method's conduction edge, 29 levels lay on average 0.57 eV higher in r²SCAN than in the RPA with G₀W₀'s edge, and 0.40 higher in HSE06 (19 and 14% of G₀W₀'s gap). DD-PBE0's and HISS's differed from the RPA's by 2 and 5% of it (root mean squares), though their gaps are 17% wider. In a larger sample r²SCAN's offset from the RPA was about 60% greater in Ga₂O₃ than in In-rich films, and HSE06's 35% (from seven and eight levels), so both probably understate a fall in levels with Ga. Shallow forms may ionise in a larger cell, and are commonest in films with little Ga. We found no measured thermodynamic level or formation energy of this defect in an amorphous film, so those and their trends with composition are unchecked. r²SCAN and HSE06 make H a shallow donor in crystalline ZnO, In₂O₃ and β-Ga₂O₃, as H or muonium is observed to be, while DD-PBE0 and HISS put its (+1/−1) level 0.3 eV under β-Ga₂O₃'s conduction edge. In dense amorphous InGaZnO₄ each method makes the lowest H⁺ stabler than the lowest H⁻ up to the conduction edge, in all eight cells, and in HSE06 no neutral atom was stable at any of 58 sites, as measured carriers and muons imply. A hydroxyl beside two trapped electrons, which was searched after that check, is stabler than the cell's lowest H⁺ at the edge in one of them in DD-PBE0 and HISS, and in none in r²SCAN or HSE06. With no bar set, H⁻'s filled level there (at the 50 or so sites where it stood out from the valence band) was on average 27% shallower in HSE06 than a measured state that grows with H but may be OH's, and 3 to 6% deeper in HISS and DD-PBE0. Five of hydrogen's harmonic wavenumbers in crystalline ZnO and In₂O₃ were 5.3% from measured ones in r²SCAN (root mean square, with the stretches' anharmonicity taken out), which just misses our bar of 5%. HSE06's gap of amorphous InGaZnO₄ is 21% under measured ones, and DD-PBE0's and HISS's are 8 to 9% over."], "members": [{"member": "In:Ga:Zn = 2:0:1, cooled at 30 K/ps", "note": "Over 29 of 32 sites, with a standard error of about 0.04.", "r²SCAN": -1.4, "HSE06": -1.27, "DD-PBE0": -0.99, "HISS": -0.97, "HSE06, relaxed": -1.22}, {"member": "In:Ga:Zn = 5:1:3, cooled at 10 K/ps", "note": "Over 22 of 24 sites, with a standard error of about 0.05.", "r²SCAN": -1.2, "HSE06": -1.08, "DD-PBE0": -0.77, "HISS": -0.78, "HSE06, relaxed": -1.03}, {"member": "In:Ga:Zn = 3:1:2, cooled at 10 K/ps", "note": "Over 26 of 28 sites, with a standard error of about 0.04.", "r²SCAN": -1.14, "HSE06": -0.99, "DD-PBE0": -0.66, "HISS": -0.66, "HSE06, relaxed": -0.95}, {"member": "In:Ga:Zn = 4:2:3, cooled at 10 K/ps", "note": "Over 22 of 24 sites, with a standard error of about 0.03.", "r²SCAN": -1.02, "HSE06": -0.86, "DD-PBE0": -0.5, "HISS": -0.53, "HSE06, relaxed": -0.82}, {"member": "In:Ga:Zn = 1:1:1, cooled at 10 K/ps", "note": "Over 60 of 64 sites, with a standard error of about 0.03.", "r²SCAN": -0.93, "HSE06": -0.75, "DD-PBE0": -0.36, "HISS": -0.43, "HSE06, relaxed": -0.71}, {"member": "In:Ga:Zn = 1:3:2, cooled at 10 K/ps", "note": "Over 32 of 32 sites, with a standard error of about 0.04.", "r²SCAN": -0.58, "HSE06": -0.35, "DD-PBE0": 0.12, "HISS": 0.01, "HSE06, relaxed": -0.32}, {"member": "In:Ga:Zn = 0:2:1, cooled at 10 K/ps", "note": "Over 32 of 32 sites, with a standard error of about 0.04.", "r²SCAN": -0.32, "HSE06": -0.06, "DD-PBE0": 0.47, "HISS": 0.28, "HSE06, relaxed": -0.04}], "agreement": {"margin": 0.07, "all methods": {"on_each_member's_sign": {"agree": 5, "disagree": 2}, "on_each_pair's_order": {"agree": 20, "disagree": 0, "too_close_to_tell": 1}}, "HSE06 against r²SCAN": {"on_each_member's_sign": {"agree": 6, "disagree": 0, "too_close_to_tell": 1}, "on_each_pair's_order": {"agree": 20, "disagree": 0, "too_close_to_tell": 1}, "mean_difference": 0.176, "mean_absolute_difference_as_percent_of_the_mean_size": 18.7, "mean_absolute_difference_in_changes_between_members_as_percent_of_their_mean_size": 13.9}, "DD-PBE0 against r²SCAN": {"on_each_member's_sign": {"agree": 5, "disagree": 2}, "on_each_pair's_order": {"agree": 20, "disagree": 0, "too_close_to_tell": 1}, "mean_difference": 0.557, "mean_absolute_difference_as_percent_of_the_mean_size": 59.2, "mean_absolute_difference_in_changes_between_members_as_percent_of_their_mean_size": 37.7}, "HISS against r²SCAN": {"on_each_member's_sign": {"agree": 5, "disagree": 1, "too_close_to_tell": 1}, "on_each_pair's_order": {"agree": 20, "disagree": 0, "too_close_to_tell": 1}, "mean_difference": 0.501, "mean_absolute_difference_as_percent_of_the_mean_size": 53.3, "mean_absolute_difference_in_changes_between_members_as_percent_of_their_mean_size": 18.8}, "HSE06, relaxed against r²SCAN": {"on_each_member's_sign": {"agree": 6, "disagree": 0, "too_close_to_tell": 1}, "on_each_pair's_order": {"agree": 20, "disagree": 0, "too_close_to_tell": 1}, "mean_difference": 0.214, "mean_absolute_difference_as_percent_of_the_mean_size": 22.8, "mean_absolute_difference_in_changes_between_members_as_percent_of_their_mean_size": 11.1}}}, {"quantity": "the mean over sites of the formation energy at charge −1, in eV", "methods_and_checks": ["Plane-wave PAW DFT, in periodic amorphous cells of about 72 metal atoms that a learned potential quenched and r²SCAN relaxed. r²SCAN found the structures, and the hybrids are single points there. DD-PBE0 has 1/ε∞ of exact exchange, and HISS is a double range-separated hybrid. \"HSE06, relaxed\" is no single point, but has each structure converged again in HSE06. At each charge DFT relaxed starting structures about the site, and for a full shell that stayed there a learned potential proposed more. The lowest form at the site was taken, which needn't be the lowest in the cell. Where hops were searched, it then settled, step by step, into any lower minimum that it reaches with its electrons kept, either over less than 0.2 eV or, if that minimum is no hop away, by a way no higher than its lowest hop. Values are for the settled form unless they say otherwise. H was searched throughout one sphere, of radius 3.5 Å about an O, so its forms lie at different places. At +1 it's a hydroxyl. At −1 it was searched as H⁻ on metal, and separately as a hydroxyl beside two electrons that metals trap within 4.2 Å of the H, and a level takes the lower of those in each method unless it says otherwise. That second search mostly began by drawing two metals together as the O between them made way. It had no learned potential, hops or settling, so how fast its form arises is unknown, and charge 0 wasn't started from it. A formation energy has the Fermi level at the conduction edge, counts O from ½O₂ and H from ½H₂ at rest, and has Kumagai and Oba's correction for a charge's images. A level (q/q′) is the Fermi level at which those charges tie. Levels are counted from the same method's conduction edge in the perfect cell, with its atoms at rest, so a negative one is in the gap and a positive one in the band. A site that has no such form, as one that traps nothing, has no value. Two sites of a cell that give the same values, as where they lead to one form, count once. The methods share their sites, so they can agree on a difference that is only the sites' scatter, and the margin is only about one standard error of a difference. From each method's conduction edge, 29 levels lay on average 0.57 eV higher in r²SCAN than in the RPA with G₀W₀'s edge, and 0.40 higher in HSE06 (19 and 14% of G₀W₀'s gap). DD-PBE0's and HISS's differed from the RPA's by 2 and 5% of it (root mean squares), though their gaps are 17% wider. In a larger sample r²SCAN's offset from the RPA was about 60% greater in Ga₂O₃ than in In-rich films, and HSE06's 35% (from seven and eight levels), so both probably understate a fall in levels with Ga. Shallow forms may ionise in a larger cell, and are commonest in films with little Ga. We found no measured thermodynamic level or formation energy of this defect in an amorphous film, so those and their trends with composition are unchecked. r²SCAN and HSE06 make H a shallow donor in crystalline ZnO, In₂O₃ and β-Ga₂O₃, as H or muonium is observed to be, while DD-PBE0 and HISS put its (+1/−1) level 0.3 eV under β-Ga₂O₃'s conduction edge. In dense amorphous InGaZnO₄ each method makes the lowest H⁺ stabler than the lowest H⁻ up to the conduction edge, in all eight cells, and in HSE06 no neutral atom was stable at any of 58 sites, as measured carriers and muons imply. A hydroxyl beside two trapped electrons, which was searched after that check, is stabler than the cell's lowest H⁺ at the edge in one of them in DD-PBE0 and HISS, and in none in r²SCAN or HSE06. With no bar set, H⁻'s filled level there (at the 50 or so sites where it stood out from the valence band) was on average 27% shallower in HSE06 than a measured state that grows with H but may be OH's, and 3 to 6% deeper in HISS and DD-PBE0. Five of hydrogen's harmonic wavenumbers in crystalline ZnO and In₂O₃ were 5.3% from measured ones in r²SCAN (root mean square, with the stretches' anharmonicity taken out), which just misses our bar of 5%. HSE06's gap of amorphous InGaZnO₄ is 21% under measured ones, and DD-PBE0's and HISS's are 8 to 9% over."], "members": [{"member": "In:Ga:Zn = 2:0:1, cooled at 30 K/ps", "note": "Over 26 of 32 sites, with a standard error of about 0.11. At 17 of those 26 sites it rests on a form that is shallow in r²SCAN, with a filled level over the conduction edge or within 0.3 eV of it, and half or more of such forms ionised in a larger cell.", "r²SCAN": 0.92, "HSE06": 0.76, "DD-PBE0": 0.48, "HISS": 0.5, "HSE06, relaxed": 0.71}, {"member": "In:Ga:Zn = 5:1:3, cooled at 10 K/ps", "note": "Over 23 of 24 sites, with a standard error of about 0.06. At 17 of those 23 sites it rests on a form that is shallow in r²SCAN, with a filled level over the conduction edge or within 0.3 eV of it, and half or more of such forms ionised in a larger cell.", "r²SCAN": 0.99, "HSE06": 0.83, "DD-PBE0": 0.53, "HISS": 0.64, "HSE06, relaxed": 0.79}, {"member": "In:Ga:Zn = 3:1:2, cooled at 10 K/ps", "note": "Over 26 of 28 sites, with a standard error of about 0.09. At 12 of those 26 sites it rests on a form that is shallow in r²SCAN, with a filled level over the conduction edge or within 0.3 eV of it, and half or more of such forms ionised in a larger cell.", "r²SCAN": 1.02, "HSE06": 0.86, "DD-PBE0": 0.53, "HISS": 0.58, "HSE06, relaxed": 0.82}, {"member": "In:Ga:Zn = 4:2:3, cooled at 10 K/ps", "note": "Over 24 of 24 sites, with a standard error of about 0.08. At 14 of those 24 sites it rests on a form that is shallow in r²SCAN, with a filled level over the conduction edge or within 0.3 eV of it, and half or more of such forms ionised in a larger cell.", "r²SCAN": 0.91, "HSE06": 0.71, "DD-PBE0": 0.36, "HISS": 0.46, "HSE06, relaxed": 0.67}, {"member": "In:Ga:Zn = 1:1:1, cooled at 10 K/ps", "note": "Over 61 of 64 sites, with a standard error of about 0.05. At 23 of those 61 sites it rests on a form that is shallow in r²SCAN, with a filled level over the conduction edge or within 0.3 eV of it, and half or more of such forms ionised in a larger cell.", "r²SCAN": 0.82, "HSE06": 0.62, "DD-PBE0": 0.23, "HISS": 0.36, "HSE06, relaxed": 0.58}, {"member": "In:Ga:Zn = 1:3:2, cooled at 10 K/ps", "note": "Over 31 of 32 sites, with a standard error of about 0.05. At 3 of those 31 sites it rests on a form that is shallow in r²SCAN, with a filled level over the conduction edge or within 0.3 eV of it, and half or more of such forms ionised in a larger cell.", "r²SCAN": 0.65, "HSE06": 0.45, "DD-PBE0": 0.0, "HISS": 0.21, "HSE06, relaxed": 0.41}, {"member": "In:Ga:Zn = 0:2:1, cooled at 10 K/ps", "note": "Over 31 of 32 sites, with a standard error of about 0.07.", "r²SCAN": 0.47, "HSE06": 0.25, "DD-PBE0": -0.26, "HISS": 0.0, "HSE06, relaxed": 0.23}], "agreement": {"margin": 0.15, "all methods": {"on_each_member's_sign": {"agree": 5, "disagree": 1, "too_close_to_tell": 1}, "on_each_pair's_order": {"agree": 12, "disagree": 0, "too_close_to_tell": 9}}, "HSE06 against r²SCAN": {"on_each_member's_sign": {"agree": 7, "disagree": 0}, "on_each_pair's_order": {"agree": 13, "disagree": 0, "too_close_to_tell": 8}, "mean_difference": -0.186, "mean_absolute_difference_as_percent_of_the_mean_size": 22.5, "mean_absolute_difference_in_changes_between_members_as_percent_of_their_mean_size": 12.3}, "DD-PBE0 against r²SCAN": {"on_each_member's_sign": {"agree": 5, "disagree": 1, "too_close_to_tell": 1}, "on_each_pair's_order": {"agree": 13, "disagree": 0, "too_close_to_tell": 8}, "mean_difference": -0.559, "mean_absolute_difference_as_percent_of_the_mean_size": 67.6, "mean_absolute_difference_in_changes_between_members_as_percent_of_their_mean_size": 55.6}, "HISS against r²SCAN": {"on_each_member's_sign": {"agree": 6, "disagree": 0, "too_close_to_tell": 1}, "on_each_pair's_order": {"agree": 12, "disagree": 0, "too_close_to_tell": 9}, "mean_difference": -0.433, "mean_absolute_difference_as_percent_of_the_mean_size": 52.4, "mean_absolute_difference_in_changes_between_members_as_percent_of_their_mean_size": 18.5}, "HSE06, relaxed against r²SCAN": {"on_each_member's_sign": {"agree": 7, "disagree": 0}, "on_each_pair's_order": {"agree": 13, "disagree": 0, "too_close_to_tell": 8}, "mean_difference": -0.224, "mean_absolute_difference_as_percent_of_the_mean_size": 27.2, "mean_absolute_difference_in_changes_between_members_as_percent_of_their_mean_size": 9.5}}}, {"quantity": "the mean over sites of the highest filled Kohn–Sham level with over 8% on H, where that is near or over the valence edge, at charge −1, from the conduction edge, in eV", "methods_and_checks": ["Plane-wave PAW DFT, in periodic amorphous cells of about 72 metal atoms that a learned potential quenched and r²SCAN relaxed. r²SCAN found the structures, and the hybrids are single points there. DD-PBE0 has 1/ε∞ of exact exchange, and HISS is a double range-separated hybrid. \"HSE06, relaxed\" is no single point, but has each structure converged again in HSE06. At each charge DFT relaxed starting structures about the site, and for a full shell that stayed there a learned potential proposed more. The lowest form at the site was taken, which needn't be the lowest in the cell. Where hops were searched, it then settled, step by step, into any lower minimum that it reaches with its electrons kept, either over less than 0.2 eV or, if that minimum is no hop away, by a way no higher than its lowest hop. Values are for the settled form unless they say otherwise. H was searched throughout one sphere, of radius 3.5 Å about an O, so its forms lie at different places. At +1 it's a hydroxyl. At −1 it was searched as H⁻ on metal, and separately as a hydroxyl beside two electrons that metals trap within 4.2 Å of the H, and a level takes the lower of those in each method unless it says otherwise. That second search mostly began by drawing two metals together as the O between them made way. It had no learned potential, hops or settling, so how fast its form arises is unknown, and charge 0 wasn't started from it. A formation energy has the Fermi level at the conduction edge, counts O from ½O₂ and H from ½H₂ at rest, and has Kumagai and Oba's correction for a charge's images. A level (q/q′) is the Fermi level at which those charges tie. Levels are counted from the same method's conduction edge in the perfect cell, with its atoms at rest, so a negative one is in the gap and a positive one in the band. A site that has no such form, as one that traps nothing, has no value. Two sites of a cell that give the same values, as where they lead to one form, count once. The methods share their sites, so they can agree on a difference that is only the sites' scatter, and the margin is only about one standard error of a difference. From each method's conduction edge, 29 levels lay on average 0.57 eV higher in r²SCAN than in the RPA with G₀W₀'s edge, and 0.40 higher in HSE06 (19 and 14% of G₀W₀'s gap). DD-PBE0's and HISS's differed from the RPA's by 2 and 5% of it (root mean squares), though their gaps are 17% wider. In a larger sample r²SCAN's offset from the RPA was about 60% greater in Ga₂O₃ than in In-rich films, and HSE06's 35% (from seven and eight levels), so both probably understate a fall in levels with Ga. Shallow forms may ionise in a larger cell, and are commonest in films with little Ga. We found no measured thermodynamic level or formation energy of this defect in an amorphous film, so those and their trends with composition are unchecked. r²SCAN and HSE06 make H a shallow donor in crystalline ZnO, In₂O₃ and β-Ga₂O₃, as H or muonium is observed to be, while DD-PBE0 and HISS put its (+1/−1) level 0.3 eV under β-Ga₂O₃'s conduction edge. In dense amorphous InGaZnO₄ each method makes the lowest H⁺ stabler than the lowest H⁻ up to the conduction edge, in all eight cells, and in HSE06 no neutral atom was stable at any of 58 sites, as measured carriers and muons imply. A hydroxyl beside two trapped electrons, which was searched after that check, is stabler than the cell's lowest H⁺ at the edge in one of them in DD-PBE0 and HISS, and in none in r²SCAN or HSE06. With no bar set, H⁻'s filled level there (at the 50 or so sites where it stood out from the valence band) was on average 27% shallower in HSE06 than a measured state that grows with H but may be OH's, and 3 to 6% deeper in HISS and DD-PBE0. Five of hydrogen's harmonic wavenumbers in crystalline ZnO and In₂O₃ were 5.3% from measured ones in r²SCAN (root mean square, with the stretches' anharmonicity taken out), which just misses our bar of 5%. HSE06's gap of amorphous InGaZnO₄ is 21% under measured ones, and DD-PBE0's and HISS's are 8 to 9% over."], "members": [{"member": "In:Ga:Zn = 2:0:1, cooled at 30 K/ps", "note": "Over 24 of 32 sites, with a standard error of about 0.05. It leaves out any site whose level is buried in the valence band in one of these methods, and so may be too shallow. At 1 of those 24 sites it rests on a form that is shallow in r²SCAN, with a filled level over the conduction edge or within 0.3 eV of it, and half or more of such forms ionised in a larger cell.", "HISS": -2.36, "HSE06, relaxed": -1.62}, {"member": "In:Ga:Zn = 5:1:3, cooled at 10 K/ps", "note": "Over 20 of 24 sites, with a standard error of about 0.05. It leaves out any site whose level is buried in the valence band in one of these methods, and so may be too shallow.", "r²SCAN": -0.73, "HSE06": -1.6, "DD-PBE0": -2.32, "HISS": -2.37, "HSE06, relaxed": -1.67}, {"member": "In:Ga:Zn = 3:1:2, cooled at 10 K/ps", "note": "Over 21 of 28 sites, with a standard error of about 0.04. It leaves out any site whose level is buried in the valence band in one of these methods, and so may be too shallow.", "r²SCAN": -0.93, "HSE06": -1.82, "DD-PBE0": -2.59, "HISS": -2.61, "HSE06, relaxed": -1.88}, {"member": "In:Ga:Zn = 4:2:3, cooled at 10 K/ps", "note": "Over 19 of 24 sites, with a standard error of about 0.05. It leaves out any site whose level is buried in the valence band in one of these methods, and so may be too shallow.", "HSE06": -1.8, "DD-PBE0": -2.63, "HISS": -2.6, "HSE06, relaxed": -1.85}, {"member": "In:Ga:Zn = 1:1:1, cooled at 10 K/ps", "note": "Over 50 of 64 sites, with a standard error of about 0.03. It leaves out any site whose level is buried in the valence band in one of these methods, and so may be too shallow.", "HSE06": -2.05, "DD-PBE0": -2.98, "HISS": -2.87, "HSE06, relaxed": -2.1}, {"member": "In:Ga:Zn = 1:3:2, cooled at 10 K/ps", "note": "Over 24 of 32 sites, with a standard error of about 0.04. It leaves out any site whose level is buried in the valence band in one of these methods, and so may be too shallow.", "HSE06": -2.29, "DD-PBE0": -3.38, "HISS": -3.11, "HSE06, relaxed": -2.32}, {"member": "In:Ga:Zn = 0:2:1, cooled at 10 K/ps", "note": "Over 17 of 32 sites, with a standard error of about 0.07. It leaves out any site whose level is buried in the valence band in one of these methods, and so may be too shallow.", "HSE06": -2.69, "DD-PBE0": -3.99, "HISS": -3.55, "HSE06, relaxed": -2.71}], "agreement": {"margin": 0.11, "all methods": {"on_each_member's_sign": {"agree": 7, "disagree": 0}, "on_each_pair's_order": {"agree": 19, "disagree": 0, "too_close_to_tell": 2}}, "HSE06, relaxed against HISS": {"on_each_member's_sign": {"agree": 7, "disagree": 0}, "on_each_pair's_order": {"agree": 19, "disagree": 0, "too_close_to_tell": 2}, "mean_difference": 0.76, "mean_absolute_difference_as_percent_of_the_mean_size": 27.3, "mean_absolute_difference_in_changes_between_members_as_percent_of_their_mean_size": 10.7}, "HSE06 against HISS": {"on_each_member's_sign": {"agree": 6, "disagree": 0}, "on_each_pair's_order": {"agree": 14, "disagree": 0, "too_close_to_tell": 1}, "mean_difference": 0.81, "mean_absolute_difference_as_percent_of_the_mean_size": 28.4, "mean_absolute_difference_in_changes_between_members_as_percent_of_their_mean_size": 7.3}, "DD-PBE0 against HISS": {"on_each_member's_sign": {"agree": 6, "disagree": 0}, "on_each_pair's_order": {"agree": 14, "disagree": 0, "too_close_to_tell": 1}, "mean_difference": -0.13, "mean_absolute_difference_as_percent_of_the_mean_size": 5.4, "mean_absolute_difference_in_changes_between_members_as_percent_of_their_mean_size": 44.2}, "r²SCAN against HISS": {"on_each_member's_sign": {"agree": 2, "disagree": 0}, "on_each_pair's_order": {"agree": 1, "disagree": 0}, "mean_difference": 1.66, "mean_absolute_difference_as_percent_of_the_mean_size": 66.7, "mean_absolute_difference_in_changes_between_members_as_percent_of_their_mean_size": 16.7}}}, {"quantity": "the mean over sites of the trapped electrons' Kohn–Sham level, where it's the highest filled one, at charge −1, from the conduction edge, in eV", "methods_and_checks": ["Plane-wave PAW DFT, in periodic amorphous cells of about 72 metal atoms that a learned potential quenched and r²SCAN relaxed. r²SCAN found the structures, and the hybrids are single points there. DD-PBE0 has 1/ε∞ of exact exchange, and HISS is a double range-separated hybrid. \"HSE06, relaxed\" is no single point, but has each structure converged again in HSE06. At each charge DFT relaxed starting structures about the site, and for a full shell that stayed there a learned potential proposed more. The lowest form at the site was taken, which needn't be the lowest in the cell. Where hops were searched, it then settled, step by step, into any lower minimum that it reaches with its electrons kept, either over less than 0.2 eV or, if that minimum is no hop away, by a way no higher than its lowest hop. Values are for the settled form unless they say otherwise. H was searched throughout one sphere, of radius 3.5 Å about an O, so its forms lie at different places. At +1 it's a hydroxyl. At −1 it was searched as H⁻ on metal, and separately as a hydroxyl beside two electrons that metals trap within 4.2 Å of the H, and a level takes the lower of those in each method unless it says otherwise. That second search mostly began by drawing two metals together as the O between them made way. It had no learned potential, hops or settling, so how fast its form arises is unknown, and charge 0 wasn't started from it. A formation energy has the Fermi level at the conduction edge, counts O from ½O₂ and H from ½H₂ at rest, and has Kumagai and Oba's correction for a charge's images. A level (q/q′) is the Fermi level at which those charges tie. Levels are counted from the same method's conduction edge in the perfect cell, with its atoms at rest, so a negative one is in the gap and a positive one in the band. A site that has no such form, as one that traps nothing, has no value. Two sites of a cell that give the same values, as where they lead to one form, count once. The methods share their sites, so they can agree on a difference that is only the sites' scatter, and the margin is only about one standard error of a difference. From each method's conduction edge, 29 levels lay on average 0.57 eV higher in r²SCAN than in the RPA with G₀W₀'s edge, and 0.40 higher in HSE06 (19 and 14% of G₀W₀'s gap). DD-PBE0's and HISS's differed from the RPA's by 2 and 5% of it (root mean squares), though their gaps are 17% wider. In a larger sample r²SCAN's offset from the RPA was about 60% greater in Ga₂O₃ than in In-rich films, and HSE06's 35% (from seven and eight levels), so both probably understate a fall in levels with Ga. Shallow forms may ionise in a larger cell, and are commonest in films with little Ga. We found no measured thermodynamic level or formation energy of this defect in an amorphous film, so those and their trends with composition are unchecked. r²SCAN and HSE06 make H a shallow donor in crystalline ZnO, In₂O₃ and β-Ga₂O₃, as H or muonium is observed to be, while DD-PBE0 and HISS put its (+1/−1) level 0.3 eV under β-Ga₂O₃'s conduction edge. In dense amorphous InGaZnO₄ each method makes the lowest H⁺ stabler than the lowest H⁻ up to the conduction edge, in all eight cells, and in HSE06 no neutral atom was stable at any of 58 sites, as measured carriers and muons imply. A hydroxyl beside two trapped electrons, which was searched after that check, is stabler than the cell's lowest H⁺ at the edge in one of them in DD-PBE0 and HISS, and in none in r²SCAN or HSE06. With no bar set, H⁻'s filled level there (at the 50 or so sites where it stood out from the valence band) was on average 27% shallower in HSE06 than a measured state that grows with H but may be OH's, and 3 to 6% deeper in HISS and DD-PBE0. Five of hydrogen's harmonic wavenumbers in crystalline ZnO and In₂O₃ were 5.3% from measured ones in r²SCAN (root mean square, with the stretches' anharmonicity taken out), which just misses our bar of 5%. HSE06's gap of amorphous InGaZnO₄ is 21% under measured ones, and DD-PBE0's and HISS's are 8 to 9% over."], "members": [{"member": "In:Ga:Zn = 2:0:1, cooled at 30 K/ps", "note": "Over 27 of 32 sites, with a standard error of about 0.07. It leaves out any site whose level is buried in the valence band in one of these methods, and so may be too shallow. At 22 of those 27 sites it rests on a form that is shallow in r²SCAN, with a filled level over the conduction edge or within 0.3 eV of it, and half or more of such forms ionised in a larger cell.", "r²SCAN": -0.02, "HSE06": -0.48, "DD-PBE0": -1.09, "HISS": -0.9, "HSE06, relaxed": -0.66}, {"member": "In:Ga:Zn = 5:1:3, cooled at 10 K/ps", "note": "Over 23 of 24 sites, with a standard error of about 0.07. It leaves out any site whose level is buried in the valence band in one of these methods, and so may be too shallow. At 17 of those 23 sites it rests on a form that is shallow in r²SCAN, with a filled level over the conduction edge or within 0.3 eV of it, and half or more of such forms ionised in a larger cell.", "r²SCAN": -0.08, "HSE06": -0.58, "DD-PBE0": -1.25, "HISS": -1.02, "HSE06, relaxed": -0.74}, {"member": "In:Ga:Zn = 3:1:2, cooled at 10 K/ps", "note": "Over 25 of 28 sites, with a standard error of about 0.07. It leaves out any site whose level is buried in the valence band in one of these methods, and so may be too shallow. At 16 of those 25 sites it rests on a form that is shallow in r²SCAN, with a filled level over the conduction edge or within 0.3 eV of it, and half or more of such forms ionised in a larger cell.", "r²SCAN": -0.13, "HSE06": -0.63, "DD-PBE0": -1.34, "HISS": -1.08, "HSE06, relaxed": -0.8}, {"member": "In:Ga:Zn = 4:2:3, cooled at 10 K/ps", "note": "Over 23 of 24 sites, with a standard error of about 0.09. It leaves out any site whose level is buried in the valence band in one of these methods, and so may be too shallow. At 16 of those 23 sites it rests on a form that is shallow in r²SCAN, with a filled level over the conduction edge or within 0.3 eV of it, and half or more of such forms ionised in a larger cell.", "r²SCAN": -0.15, "HSE06": -0.68, "DD-PBE0": -1.44, "HISS": -1.13, "HSE06, relaxed": -0.83}, {"member": "In:Ga:Zn = 1:1:1, cooled at 10 K/ps", "note": "Over 59 of 64 sites, with a standard error of about 0.06. It leaves out any site whose level is buried in the valence band in one of these methods, and so may be too shallow. At 25 of those 59 sites it rests on a form that is shallow in r²SCAN, with a filled level over the conduction edge or within 0.3 eV of it, and half or more of such forms ionised in a larger cell.", "r²SCAN": -0.37, "HSE06": -0.94, "DD-PBE0": -1.77, "HISS": -1.42, "HSE06, relaxed": -1.06}, {"member": "In:Ga:Zn = 1:3:2, cooled at 10 K/ps", "note": "Over 30 of 32 sites, with a standard error of about 0.08. It leaves out any site whose level is buried in the valence band in one of these methods, and so may be too shallow. At 4 of those 30 sites it rests on a form that is shallow in r²SCAN, with a filled level over the conduction edge or within 0.3 eV of it, and half or more of such forms ionised in a larger cell.", "r²SCAN": -0.6, "HSE06": -1.26, "DD-PBE0": -2.25, "HISS": -1.81, "HSE06, relaxed": -1.34}, {"member": "In:Ga:Zn = 0:2:1, cooled at 10 K/ps", "note": "Over 27 of 32 sites, with a standard error of about 0.09. It leaves out any site whose level is buried in the valence band in one of these methods, and so may be too shallow. At 2 of those 27 sites it rests on a form that is shallow in r²SCAN, with a filled level over the conduction edge or within 0.3 eV of it, and half or more of such forms ionised in a larger cell.", "r²SCAN": -0.97, "HSE06": -1.7, "DD-PBE0": -2.87, "HISS": -2.3, "HSE06, relaxed": -1.72}], "agreement": {"margin": 0.13, "all methods": {"on_each_member's_sign": {"agree": 4, "disagree": 0, "too_close_to_tell": 3}, "on_each_pair's_order": {"agree": 15, "disagree": 0, "too_close_to_tell": 6}}, "HSE06 against r²SCAN": {"on_each_member's_sign": {"agree": 4, "disagree": 0, "too_close_to_tell": 3}, "on_each_pair's_order": {"agree": 15, "disagree": 0, "too_close_to_tell": 6}, "mean_difference": -0.564, "mean_absolute_difference_as_percent_of_the_mean_size": 170.3, "mean_absolute_difference_in_changes_between_members_as_percent_of_their_mean_size": 29.1}, "DD-PBE0 against r²SCAN": {"on_each_member's_sign": {"agree": 4, "disagree": 0, "too_close_to_tell": 3}, "on_each_pair's_order": {"agree": 15, "disagree": 0, "too_close_to_tell": 6}, "mean_difference": -1.38, "mean_absolute_difference_as_percent_of_the_mean_size": 417.7, "mean_absolute_difference_in_changes_between_members_as_percent_of_their_mean_size": 88.1}, "HISS against r²SCAN": {"on_each_member's_sign": {"agree": 4, "disagree": 0, "too_close_to_tell": 3}, "on_each_pair's_order": {"agree": 15, "disagree": 0, "too_close_to_tell": 6}, "mean_difference": -1.05, "mean_absolute_difference_as_percent_of_the_mean_size": 316.4, "mean_absolute_difference_in_changes_between_members_as_percent_of_their_mean_size": 48.2}, "HSE06, relaxed against r²SCAN": {"on_each_member's_sign": {"agree": 4, "disagree": 0, "too_close_to_tell": 3}, "on_each_pair's_order": {"agree": 15, "disagree": 0, "too_close_to_tell": 6}, "mean_difference": -0.69, "mean_absolute_difference_as_percent_of_the_mean_size": 208.2, "mean_absolute_difference_in_changes_between_members_as_percent_of_their_mean_size": 12.3}}}, {"quantity": "the mean over sites of the level (+1/−1) from the conduction edge with H⁻ alone at −1, in eV", "methods_and_checks": ["Plane-wave PAW DFT, in periodic amorphous cells of about 72 metal atoms that a learned potential quenched and r²SCAN relaxed. r²SCAN found the structures, and the hybrids are single points there. DD-PBE0 has 1/ε∞ of exact exchange, and HISS is a double range-separated hybrid. \"HSE06, relaxed\" is no single point, but has each structure converged again in HSE06. At each charge DFT relaxed starting structures about the site, and for a full shell that stayed there a learned potential proposed more. The lowest form at the site was taken, which needn't be the lowest in the cell. Where hops were searched, it then settled, step by step, into any lower minimum that it reaches with its electrons kept, either over less than 0.2 eV or, if that minimum is no hop away, by a way no higher than its lowest hop. Values are for the settled form unless they say otherwise. H was searched throughout one sphere, of radius 3.5 Å about an O, so its forms lie at different places. At +1 it's a hydroxyl. At −1 it was searched as H⁻ on metal, and separately as a hydroxyl beside two electrons that metals trap within 4.2 Å of the H, and a level takes the lower of those in each method unless it says otherwise. That second search mostly began by drawing two metals together as the O between them made way. It had no learned potential, hops or settling, so how fast its form arises is unknown, and charge 0 wasn't started from it. A formation energy has the Fermi level at the conduction edge, counts O from ½O₂ and H from ½H₂ at rest, and has Kumagai and Oba's correction for a charge's images. A level (q/q′) is the Fermi level at which those charges tie. Levels are counted from the same method's conduction edge in the perfect cell, with its atoms at rest, so a negative one is in the gap and a positive one in the band. A site that has no such form, as one that traps nothing, has no value. Two sites of a cell that give the same values, as where they lead to one form, count once. The methods share their sites, so they can agree on a difference that is only the sites' scatter, and the margin is only about one standard error of a difference. From each method's conduction edge, 29 levels lay on average 0.57 eV higher in r²SCAN than in the RPA with G₀W₀'s edge, and 0.40 higher in HSE06 (19 and 14% of G₀W₀'s gap). DD-PBE0's and HISS's differed from the RPA's by 2 and 5% of it (root mean squares), though their gaps are 17% wider. In a larger sample r²SCAN's offset from the RPA was about 60% greater in Ga₂O₃ than in In-rich films, and HSE06's 35% (from seven and eight levels), so both probably understate a fall in levels with Ga. Shallow forms may ionise in a larger cell, and are commonest in films with little Ga. We found no measured thermodynamic level or formation energy of this defect in an amorphous film, so those and their trends with composition are unchecked. r²SCAN and HSE06 make H a shallow donor in crystalline ZnO, In₂O₃ and β-Ga₂O₃, as H or muonium is observed to be, while DD-PBE0 and HISS put its (+1/−1) level 0.3 eV under β-Ga₂O₃'s conduction edge. In dense amorphous InGaZnO₄ each method makes the lowest H⁺ stabler than the lowest H⁻ up to the conduction edge, in all eight cells, and in HSE06 no neutral atom was stable at any of 58 sites, as measured carriers and muons imply. A hydroxyl beside two trapped electrons, which was searched after that check, is stabler than the cell's lowest H⁺ at the edge in one of them in DD-PBE0 and HISS, and in none in r²SCAN or HSE06. With no bar set, H⁻'s filled level there (at the 50 or so sites where it stood out from the valence band) was on average 27% shallower in HSE06 than a measured state that grows with H but may be OH's, and 3 to 6% deeper in HISS and DD-PBE0. Five of hydrogen's harmonic wavenumbers in crystalline ZnO and In₂O₃ were 5.3% from measured ones in r²SCAN (root mean square, with the stretches' anharmonicity taken out), which just misses our bar of 5%. HSE06's gap of amorphous InGaZnO₄ is 21% under measured ones, and DD-PBE0's and HISS's are 8 to 9% over."], "members": [{"member": "In:Ga:Zn = 2:0:1, cooled at 30 K/ps", "note": "Over 28 of 32 sites, with a standard error of about 0.04. At 1 of those 28 sites it rests on a form that is shallow in r²SCAN, with a filled level over the conduction edge or within 0.3 eV of it, and half or more of such forms ionised in a larger cell.", "r²SCAN": 1.46, "HSE06": 1.35, "DD-PBE0": 1.06, "HISS": 1.0, "HSE06, relaxed": 1.3}, {"member": "In:Ga:Zn = 5:1:3, cooled at 10 K/ps", "note": "Over 22 of 24 sites, with a standard error of about 0.04.", "r²SCAN": 1.36, "HSE06": 1.24, "DD-PBE0": 0.92, "HISS": 0.9, "HSE06, relaxed": 1.2}, {"member": "In:Ga:Zn = 3:1:2, cooled at 10 K/ps", "note": "Over 24 of 28 sites, with a standard error of about 0.04.", "r²SCAN": 1.28, "HSE06": 1.12, "DD-PBE0": 0.78, "HISS": 0.75, "HSE06, relaxed": 1.09}, {"member": "In:Ga:Zn = 4:2:3, cooled at 10 K/ps", "note": "Over 22 of 24 sites, with a standard error of about 0.05.", "r²SCAN": 1.19, "HSE06": 1.05, "DD-PBE0": 0.68, "HISS": 0.7, "HSE06, relaxed": 1.01}, {"member": "In:Ga:Zn = 1:1:1, cooled at 10 K/ps", "note": "Over 61 of 64 sites, with a standard error of about 0.02.", "r²SCAN": 1.07, "HSE06": 0.92, "DD-PBE0": 0.52, "HISS": 0.58, "HSE06, relaxed": 0.88}, {"member": "In:Ga:Zn = 1:3:2, cooled at 10 K/ps", "note": "Over 31 of 32 sites, with a standard error of about 0.02.", "r²SCAN": 0.8, "HSE06": 0.61, "DD-PBE0": 0.14, "HISS": 0.26, "HSE06, relaxed": 0.57}, {"member": "In:Ga:Zn = 0:2:1, cooled at 10 K/ps", "note": "Over 32 of 32 sites, with a standard error of about 0.04.", "r²SCAN": 0.5, "HSE06": 0.28, "DD-PBE0": -0.26, "HISS": -0.05, "HSE06, relaxed": 0.26}], "agreement": {"margin": 0.07, "all methods": {"on_each_member's_sign": {"agree": 6, "disagree": 1}, "on_each_pair's_order": {"agree": 20, "disagree": 0, "too_close_to_tell": 1}}, "HSE06 against r²SCAN": {"on_each_member's_sign": {"agree": 7, "disagree": 0}, "on_each_pair's_order": {"agree": 20, "disagree": 0, "too_close_to_tell": 1}, "mean_difference": -0.156, "mean_absolute_difference_as_percent_of_the_mean_size": 14.2, "mean_absolute_difference_in_changes_between_members_as_percent_of_their_mean_size": 11.6}, "DD-PBE0 against r²SCAN": {"on_each_member's_sign": {"agree": 6, "disagree": 1}, "on_each_pair's_order": {"agree": 21, "disagree": 0}, "mean_difference": -0.546, "mean_absolute_difference_as_percent_of_the_mean_size": 49.9, "mean_absolute_difference_in_changes_between_members_as_percent_of_their_mean_size": 37.3}, "HISS against r²SCAN": {"on_each_member's_sign": {"agree": 6, "disagree": 0, "too_close_to_tell": 1}, "on_each_pair's_order": {"agree": 20, "disagree": 0, "too_close_to_tell": 1}, "mean_difference": -0.503, "mean_absolute_difference_as_percent_of_the_mean_size": 46.0, "mean_absolute_difference_in_changes_between_members_as_percent_of_their_mean_size": 11.2}, "HSE06, relaxed against r²SCAN": {"on_each_member's_sign": {"agree": 7, "disagree": 0}, "on_each_pair's_order": {"agree": 21, "disagree": 0}, "mean_difference": -0.193, "mean_absolute_difference_as_percent_of_the_mean_size": 17.6, "mean_absolute_difference_in_changes_between_members_as_percent_of_their_mean_size": 9.3}}}, {"quantity": "the mean over sites of the formation energy at charge −1 with H⁻ alone, in eV", "methods_and_checks": ["Plane-wave PAW DFT, in periodic amorphous cells of about 72 metal atoms that a learned potential quenched and r²SCAN relaxed. r²SCAN found the structures, and the hybrids are single points there. DD-PBE0 has 1/ε∞ of exact exchange, and HISS is a double range-separated hybrid. \"HSE06, relaxed\" is no single point, but has each structure converged again in HSE06. At each charge DFT relaxed starting structures about the site, and for a full shell that stayed there a learned potential proposed more. The lowest form at the site was taken, which needn't be the lowest in the cell. Where hops were searched, it then settled, step by step, into any lower minimum that it reaches with its electrons kept, either over less than 0.2 eV or, if that minimum is no hop away, by a way no higher than its lowest hop. Values are for the settled form unless they say otherwise. H was searched throughout one sphere, of radius 3.5 Å about an O, so its forms lie at different places. At +1 it's a hydroxyl. At −1 it was searched as H⁻ on metal, and separately as a hydroxyl beside two electrons that metals trap within 4.2 Å of the H, and a level takes the lower of those in each method unless it says otherwise. That second search mostly began by drawing two metals together as the O between them made way. It had no learned potential, hops or settling, so how fast its form arises is unknown, and charge 0 wasn't started from it. A formation energy has the Fermi level at the conduction edge, counts O from ½O₂ and H from ½H₂ at rest, and has Kumagai and Oba's correction for a charge's images. A level (q/q′) is the Fermi level at which those charges tie. Levels are counted from the same method's conduction edge in the perfect cell, with its atoms at rest, so a negative one is in the gap and a positive one in the band. A site that has no such form, as one that traps nothing, has no value. Two sites of a cell that give the same values, as where they lead to one form, count once. The methods share their sites, so they can agree on a difference that is only the sites' scatter, and the margin is only about one standard error of a difference. From each method's conduction edge, 29 levels lay on average 0.57 eV higher in r²SCAN than in the RPA with G₀W₀'s edge, and 0.40 higher in HSE06 (19 and 14% of G₀W₀'s gap). DD-PBE0's and HISS's differed from the RPA's by 2 and 5% of it (root mean squares), though their gaps are 17% wider. In a larger sample r²SCAN's offset from the RPA was about 60% greater in Ga₂O₃ than in In-rich films, and HSE06's 35% (from seven and eight levels), so both probably understate a fall in levels with Ga. Shallow forms may ionise in a larger cell, and are commonest in films with little Ga. We found no measured thermodynamic level or formation energy of this defect in an amorphous film, so those and their trends with composition are unchecked. r²SCAN and HSE06 make H a shallow donor in crystalline ZnO, In₂O₃ and β-Ga₂O₃, as H or muonium is observed to be, while DD-PBE0 and HISS put its (+1/−1) level 0.3 eV under β-Ga₂O₃'s conduction edge. In dense amorphous InGaZnO₄ each method makes the lowest H⁺ stabler than the lowest H⁻ up to the conduction edge, in all eight cells, and in HSE06 no neutral atom was stable at any of 58 sites, as measured carriers and muons imply. A hydroxyl beside two trapped electrons, which was searched after that check, is stabler than the cell's lowest H⁺ at the edge in one of them in DD-PBE0 and HISS, and in none in r²SCAN or HSE06. With no bar set, H⁻'s filled level there (at the 50 or so sites where it stood out from the valence band) was on average 27% shallower in HSE06 than a measured state that grows with H but may be OH's, and 3 to 6% deeper in HISS and DD-PBE0. Five of hydrogen's harmonic wavenumbers in crystalline ZnO and In₂O₃ were 5.3% from measured ones in r²SCAN (root mean square, with the stretches' anharmonicity taken out), which just misses our bar of 5%. HSE06's gap of amorphous InGaZnO₄ is 21% under measured ones, and DD-PBE0's and HISS's are 8 to 9% over."], "members": [{"member": "In:Ga:Zn = 2:0:1, cooled at 30 K/ps", "note": "Over 30 of 32 sites, with a standard error of about 0.07. At 1 of those 30 sites it rests on a form that is shallow in r²SCAN, with a filled level over the conduction edge or within 0.3 eV of it, and half or more of such forms ionised in a larger cell.", "r²SCAN": 1.49, "HSE06": 1.39, "DD-PBE0": 1.1, "HISS": 1.0, "HSE06, relaxed": 1.35}, {"member": "In:Ga:Zn = 5:1:3, cooled at 10 K/ps", "note": "Over 24 of 24 sites, with a standard error of about 0.04.", "r²SCAN": 1.54, "HSE06": 1.41, "DD-PBE0": 1.08, "HISS": 1.03, "HSE06, relaxed": 1.37}, {"member": "In:Ga:Zn = 3:1:2, cooled at 10 K/ps", "note": "Over 26 of 28 sites, with a standard error of about 0.07.", "r²SCAN": 1.4, "HSE06": 1.25, "DD-PBE0": 0.9, "HISS": 0.83, "HSE06, relaxed": 1.22}, {"member": "In:Ga:Zn = 4:2:3, cooled at 10 K/ps", "note": "Over 24 of 24 sites, with a standard error of about 0.09.", "r²SCAN": 1.35, "HSE06": 1.22, "DD-PBE0": 0.84, "HISS": 0.85, "HSE06, relaxed": 1.18}, {"member": "In:Ga:Zn = 1:1:1, cooled at 10 K/ps", "note": "Over 60 of 64 sites, with a standard error of about 0.04.", "r²SCAN": 1.22, "HSE06": 1.08, "DD-PBE0": 0.67, "HISS": 0.73, "HSE06, relaxed": 1.05}, {"member": "In:Ga:Zn = 1:3:2, cooled at 10 K/ps", "note": "Over 30 of 32 sites, with a standard error of about 0.04.", "r²SCAN": 1.03, "HSE06": 0.88, "DD-PBE0": 0.4, "HISS": 0.56, "HSE06, relaxed": 0.84}, {"member": "In:Ga:Zn = 0:2:1, cooled at 10 K/ps", "note": "Over 32 of 32 sites, with a standard error of about 0.06.", "r²SCAN": 0.69, "HSE06": 0.5, "DD-PBE0": -0.04, "HISS": 0.17, "HSE06, relaxed": 0.49}], "agreement": {"margin": 0.13, "all methods": {"on_each_member's_sign": {"agree": 6, "disagree": 0, "too_close_to_tell": 1}, "on_each_pair's_order": {"agree": 16, "disagree": 0, "too_close_to_tell": 5}}, "HSE06 against r²SCAN": {"on_each_member's_sign": {"agree": 7, "disagree": 0}, "on_each_pair's_order": {"agree": 17, "disagree": 0, "too_close_to_tell": 4}, "mean_difference": -0.141, "mean_absolute_difference_as_percent_of_the_mean_size": 11.4, "mean_absolute_difference_in_changes_between_members_as_percent_of_their_mean_size": 9.0}, "DD-PBE0 against r²SCAN": {"on_each_member's_sign": {"agree": 6, "disagree": 0, "too_close_to_tell": 1}, "on_each_pair's_order": {"agree": 17, "disagree": 0, "too_close_to_tell": 4}, "mean_difference": -0.539, "mean_absolute_difference_as_percent_of_the_mean_size": 43.2, "mean_absolute_difference_in_changes_between_members_as_percent_of_their_mean_size": 38.6}, "HISS against r²SCAN": {"on_each_member's_sign": {"agree": 7, "disagree": 0}, "on_each_pair's_order": {"agree": 16, "disagree": 0, "too_close_to_tell": 5}, "mean_difference": -0.507, "mean_absolute_difference_as_percent_of_the_mean_size": 40.7, "mean_absolute_difference_in_changes_between_members_as_percent_of_their_mean_size": 10.4}, "HSE06, relaxed against r²SCAN": {"on_each_member's_sign": {"agree": 7, "disagree": 0}, "on_each_pair's_order": {"agree": 17, "disagree": 0, "too_close_to_tell": 4}, "mean_difference": -0.174, "mean_absolute_difference_as_percent_of_the_mean_size": 14.0, "mean_absolute_difference_in_changes_between_members_as_percent_of_their_mean_size": 6.3}}}, {"quantity": "the mean over sites of the energy at charge −1 of the hydroxyl beside trapped electrons, over H⁻'s, in eV", "methods_and_checks": ["Plane-wave PAW DFT, in periodic amorphous cells of about 72 metal atoms that a learned potential quenched and r²SCAN relaxed. r²SCAN found the structures, and the hybrids are single points there. DD-PBE0 has 1/ε∞ of exact exchange, and HISS is a double range-separated hybrid. \"HSE06, relaxed\" is no single point, but has each structure converged again in HSE06. At each charge DFT relaxed starting structures about the site, and for a full shell that stayed there a learned potential proposed more. The lowest form at the site was taken, which needn't be the lowest in the cell. Where hops were searched, it then settled, step by step, into any lower minimum that it reaches with its electrons kept, either over less than 0.2 eV or, if that minimum is no hop away, by a way no higher than its lowest hop. Values are for the settled form unless they say otherwise. H was searched throughout one sphere, of radius 3.5 Å about an O, so its forms lie at different places. At +1 it's a hydroxyl. At −1 it was searched as H⁻ on metal, and separately as a hydroxyl beside two electrons that metals trap within 4.2 Å of the H, and a level takes the lower of those in each method unless it says otherwise. That second search mostly began by drawing two metals together as the O between them made way. It had no learned potential, hops or settling, so how fast its form arises is unknown, and charge 0 wasn't started from it. A formation energy has the Fermi level at the conduction edge, counts O from ½O₂ and H from ½H₂ at rest, and has Kumagai and Oba's correction for a charge's images. A level (q/q′) is the Fermi level at which those charges tie. Levels are counted from the same method's conduction edge in the perfect cell, with its atoms at rest, so a negative one is in the gap and a positive one in the band. A site that has no such form, as one that traps nothing, has no value. Two sites of a cell that give the same values, as where they lead to one form, count once. The methods share their sites, so they can agree on a difference that is only the sites' scatter, and the margin is only about one standard error of a difference. From each method's conduction edge, 29 levels lay on average 0.57 eV higher in r²SCAN than in the RPA with G₀W₀'s edge, and 0.40 higher in HSE06 (19 and 14% of G₀W₀'s gap). DD-PBE0's and HISS's differed from the RPA's by 2 and 5% of it (root mean squares), though their gaps are 17% wider. In a larger sample r²SCAN's offset from the RPA was about 60% greater in Ga₂O₃ than in In-rich films, and HSE06's 35% (from seven and eight levels), so both probably understate a fall in levels with Ga. Shallow forms may ionise in a larger cell, and are commonest in films with little Ga. We found no measured thermodynamic level or formation energy of this defect in an amorphous film, so those and their trends with composition are unchecked. r²SCAN and HSE06 make H a shallow donor in crystalline ZnO, In₂O₃ and β-Ga₂O₃, as H or muonium is observed to be, while DD-PBE0 and HISS put its (+1/−1) level 0.3 eV under β-Ga₂O₃'s conduction edge. In dense amorphous InGaZnO₄ each method makes the lowest H⁺ stabler than the lowest H⁻ up to the conduction edge, in all eight cells, and in HSE06 no neutral atom was stable at any of 58 sites, as measured carriers and muons imply. A hydroxyl beside two trapped electrons, which was searched after that check, is stabler than the cell's lowest H⁺ at the edge in one of them in DD-PBE0 and HISS, and in none in r²SCAN or HSE06. With no bar set, H⁻'s filled level there (at the 50 or so sites where it stood out from the valence band) was on average 27% shallower in HSE06 than a measured state that grows with H but may be OH's, and 3 to 6% deeper in HISS and DD-PBE0. Five of hydrogen's harmonic wavenumbers in crystalline ZnO and In₂O₃ were 5.3% from measured ones in r²SCAN (root mean square, with the stretches' anharmonicity taken out), which just misses our bar of 5%. HSE06's gap of amorphous InGaZnO₄ is 21% under measured ones, and DD-PBE0's and HISS's are 8 to 9% over."], "members": [{"member": "In:Ga:Zn = 2:0:1, cooled at 30 K/ps", "note": "Over 27 of 32 sites, with a standard error of about 0.11. At 21 of those 27 sites it rests on a form that is shallow in r²SCAN, with a filled level over the conduction edge or within 0.3 eV of it, and half or more of such forms ionised in a larger cell.", "r²SCAN": -0.56, "HSE06": -0.61, "DD-PBE0": -0.6, "HISS": -0.43, "HSE06, relaxed": -0.63}, {"member": "In:Ga:Zn = 5:1:3, cooled at 10 K/ps", "note": "Over 23 of 24 sites, with a standard error of about 0.07. At 17 of those 23 sites it rests on a form that is shallow in r²SCAN, with a filled level over the conduction edge or within 0.3 eV of it, and half or more of such forms ionised in a larger cell.", "r²SCAN": -0.55, "HSE06": -0.57, "DD-PBE0": -0.55, "HISS": -0.36, "HSE06, relaxed": -0.58}, {"member": "In:Ga:Zn = 3:1:2, cooled at 10 K/ps", "note": "Over 23 of 28 sites, with a standard error of about 0.09. At 15 of those 23 sites it rests on a form that is shallow in r²SCAN, with a filled level over the conduction edge or within 0.3 eV of it, and half or more of such forms ionised in a larger cell.", "r²SCAN": -0.27, "HSE06": -0.29, "DD-PBE0": -0.26, "HISS": -0.07, "HSE06, relaxed": -0.3}, {"member": "In:Ga:Zn = 4:2:3, cooled at 10 K/ps", "note": "Over 24 of 24 sites, with a standard error of about 0.07. At 16 of those 24 sites it rests on a form that is shallow in r²SCAN, with a filled level over the conduction edge or within 0.3 eV of it, and half or more of such forms ionised in a larger cell.", "r²SCAN": -0.41, "HSE06": -0.49, "DD-PBE0": -0.46, "HISS": -0.34, "HSE06, relaxed": -0.5}, {"member": "In:Ga:Zn = 1:1:1, cooled at 10 K/ps", "note": "Over 57 of 64 sites, with a standard error of about 0.06. At 23 of those 57 sites it rests on a form that is shallow in r²SCAN, with a filled level over the conduction edge or within 0.3 eV of it, and half or more of such forms ionised in a larger cell.", "r²SCAN": -0.36, "HSE06": -0.43, "DD-PBE0": -0.4, "HISS": -0.29, "HSE06, relaxed": -0.44}, {"member": "In:Ga:Zn = 1:3:2, cooled at 10 K/ps", "note": "Over 30 of 32 sites, with a standard error of about 0.06. At 4 of those 30 sites it rests on a form that is shallow in r²SCAN, with a filled level over the conduction edge or within 0.3 eV of it, and half or more of such forms ionised in a larger cell.", "r²SCAN": -0.37, "HSE06": -0.43, "DD-PBE0": -0.39, "HISS": -0.3, "HSE06, relaxed": -0.43}, {"member": "In:Ga:Zn = 0:2:1, cooled at 10 K/ps", "note": "Over 30 of 32 sites, with a standard error of about 0.08. At 2 of those 30 sites it rests on a form that is shallow in r²SCAN, with a filled level over the conduction edge or within 0.3 eV of it, and half or more of such forms ionised in a larger cell.", "r²SCAN": -0.19, "HSE06": -0.22, "DD-PBE0": -0.17, "HISS": -0.09, "HSE06, relaxed": -0.22}], "agreement": {"margin": 0.16, "all methods": {"on_each_member's_sign": {"agree": 5, "disagree": 0, "too_close_to_tell": 2}, "on_each_pair's_order": {"agree": 7, "disagree": 0, "too_close_to_tell": 14}}, "HSE06 against r²SCAN": {"on_each_member's_sign": {"agree": 7, "disagree": 0}, "on_each_pair's_order": {"agree": 9, "disagree": 0, "too_close_to_tell": 12}, "mean_difference": -0.0471, "mean_absolute_difference_as_percent_of_the_mean_size": 12.2, "mean_absolute_difference_in_changes_between_members_as_percent_of_their_mean_size": 18.0}, "DD-PBE0 against r²SCAN": {"on_each_member's_sign": {"agree": 7, "disagree": 0}, "on_each_pair's_order": {"agree": 9, "disagree": 0, "too_close_to_tell": 12}, "mean_difference": -0.0171, "mean_absolute_difference_as_percent_of_the_mean_size": 6.6, "mean_absolute_difference_in_changes_between_members_as_percent_of_their_mean_size": 20.3}, "HISS against r²SCAN": {"on_each_member's_sign": {"agree": 5, "disagree": 0, "too_close_to_tell": 2}, "on_each_pair's_order": {"agree": 7, "disagree": 0, "too_close_to_tell": 14}, "mean_difference": 0.119, "mean_absolute_difference_as_percent_of_the_mean_size": 30.6, "mean_absolute_difference_in_changes_between_members_as_percent_of_their_mean_size": 40.1}, "HSE06, relaxed against r²SCAN": {"on_each_member's_sign": {"agree": 7, "disagree": 0}, "on_each_pair's_order": {"agree": 9, "disagree": 0, "too_close_to_tell": 12}, "mean_difference": -0.0557, "mean_absolute_difference_as_percent_of_the_mean_size": 14.4, "mean_absolute_difference_in_changes_between_members_as_percent_of_their_mean_size": 18.6}}}, {"quantity": "the mean over sites of the barrier of the lowest hop found at charge +1 (the proton moves to another O), in eV", "methods_and_checks": ["Plane-wave PAW DFT, in periodic amorphous cells of about 72 metal atoms that a learned potential quenched and r²SCAN relaxed. r²SCAN found the structures, and the hybrids are single points there. DD-PBE0 has 1/ε∞ of exact exchange, and HISS is a double range-separated hybrid. \"HSE06, relaxed\" is no single point, but has each structure converged again in HSE06. At each charge DFT relaxed starting structures about the site, and for a full shell that stayed there a learned potential proposed more. The lowest form at the site was taken, which needn't be the lowest in the cell. Where hops were searched, it then settled, step by step, into any lower minimum that it reaches with its electrons kept, either over less than 0.2 eV or, if that minimum is no hop away, by a way no higher than its lowest hop. Values are for the settled form unless they say otherwise. H was searched throughout one sphere, of radius 3.5 Å about an O, so its forms lie at different places. At +1 it's a hydroxyl. At −1 it was searched as H⁻ on metal, and separately as a hydroxyl beside two electrons that metals trap within 4.2 Å of the H, and a level takes the lower of those in each method unless it says otherwise. That second search mostly began by drawing two metals together as the O between them made way. It had no learned potential, hops or settling, so how fast its form arises is unknown, and charge 0 wasn't started from it. A hop moves an O or H by over 1.5 Å to another site, or changes what an H is bonded to. It keeps any trapped electrons at every minimum and saddle on its way, and in r²SCAN has a barrier back of at least 0.15 eV. Its barrier is r²SCAN's highest saddle over the start, with no zero-point energy or correction for images. Where it has several, those within 0.1 eV of that one were tested too, and some lower ones, as where its prefactor is large. Its rate adds the waiting time over any of them that lengthens the wait by a quarter or more in some method. An untested one may still be the slowest. A rate is along that one way, and counts no time in any minimum but the start. A hop's end may fall further. A single hop may be undone, so these aren't the activation energies of diffusion. A hop is a site's lowest of its sort in r²SCAN, even where the defect would sooner ionise. A site has no value where none of that sort was converged, and may have none where its search suggests a lower one, so those that have one needn't be typical. Nor has it one in a method in which the hop is shallow, with a filled level at its start or a counted saddle over the conduction edge or within 0.3 eV of it. Two sites of a cell that give the same values, as where they lead to one form, count once. The methods share their sites, so they can agree on a difference that is only the sites' scatter, and the margin is only about one standard error of a difference. Against the RPA at the same structures, 36 barriers of defects with H were on average 12% lower in r²SCAN, and 7 to 8% in HSE06 and DD-PBE0, while HISS's scattered by 12%. For 24 of bare vacancies, the root mean square difference was 5% in HSE06 and DD-PBE0, 10% in r²SCAN and 14% in HISS. Converged again in cells eight times as large, in r²SCAN at the lower cutoff, 61 barriers moved by 0.10 eV (root mean square; 12% of their mean), and most where the defect rearranges the film widely. Nine more had saddles whose filled level lay over r²SCAN's conduction edge or within 0.3 eV of it, and at least four of those ionised. Even with their electrons kept at the defect, the nine fell by 25% on average (17% in HSE06 at those structures), and two by over 75%. We found no measurement of single hops in a film, or of H⁻'s, so only H⁺'s long-range diffusion was tested. For H⁺ in crystalline In₂O₃, HSE06's diffusivity at 450 °C was 6 times the measured one, within our bar of 30 times, but its activation energy was 44% (0.21 eV) too high, which misses our bar of 25%. In amorphous InGaZnO₄, HSE06's diffusivity (a geometric mean of eight cells) was off from four measured ones by a factor of 12 (from the logarithms' root mean square), within the bar of 30, being about 12 times too low at 100 °C and 19 times too high at 400. Its activation energy was 54% (0.44 eV) over the slope through those four, which misses the bar of 25%, and the other methods' were 46 to 68% over. The search was widened after the first comparison, in which HSE06 had a factor of 14 and 61%. The four are from one study, by way of a later paper's figure, of films rich in H whose ratio we took to be 1:1:1, and don't lie on one line: deuterium's slope up to 200 °C is 0.89 eV, and H's from 300 °C is 1.29. In crystalline ZnO, where we set no bar as measured slopes disagree, HSE06's diffusivity at 300 °C was about 85 times two measured ones, which traps may lower. Models of films' anneals and transistors' drift that were built on like calculations have missed their tests against measurements."], "members": [{"member": "In:Ga:Zn = 2:0:1, cooled at 30 K/ps", "note": "Over 22 of 32 sites, with a standard error of about 0.07.", "r²SCAN": 0.71, "HSE06": 0.73, "DD-PBE0": 0.73, "HISS": 0.81, "HSE06, relaxed": 0.73}, {"member": "In:Ga:Zn = 5:1:3, cooled at 10 K/ps", "note": "Over 19 of 24 sites, with a standard error of about 0.05.", "r²SCAN": 0.69, "HSE06": 0.72, "DD-PBE0": 0.73, "HISS": 0.8, "HSE06, relaxed": 0.72}, {"member": "In:Ga:Zn = 3:1:2, cooled at 10 K/ps", "note": "Over 25 of 28 sites, with a standard error of about 0.05.", "r²SCAN": 0.66, "HSE06": 0.67, "DD-PBE0": 0.67, "HISS": 0.7, "HSE06, relaxed": 0.67}, {"member": "In:Ga:Zn = 4:2:3, cooled at 10 K/ps", "note": "Over 17 of 24 sites, with a standard error of about 0.07.", "r²SCAN": 0.66, "HSE06": 0.69, "DD-PBE0": 0.7, "HISS": 0.74, "HSE06, relaxed": 0.69}, {"member": "In:Ga:Zn = 1:1:1, cooled at 10 K/ps", "note": "Over 54 of 64 sites, with a standard error of about 0.03.", "r²SCAN": 0.62, "HSE06": 0.65, "DD-PBE0": 0.67, "HISS": 0.73, "HSE06, relaxed": 0.65}, {"member": "In:Ga:Zn = 1:3:2, cooled at 10 K/ps", "note": "Over 31 of 32 sites, with a standard error of about 0.04.", "r²SCAN": 0.68, "HSE06": 0.7, "DD-PBE0": 0.72, "HISS": 0.76, "HSE06, relaxed": 0.7}, {"member": "In:Ga:Zn = 0:2:1, cooled at 10 K/ps", "note": "Over 28 of 32 sites, with a standard error of about 0.07.", "r²SCAN": 0.67, "HSE06": 0.7, "DD-PBE0": 0.73, "HISS": 0.78, "HSE06, relaxed": 0.7}], "agreement": {"margin": 0.1, "all methods": {"on_each_member's_sign": {"agree": 7, "disagree": 0}, "on_each_pair's_order": {"agree": 0, "disagree": 0, "too_close_to_tell": 21}}, "HSE06 against r²SCAN": {"on_each_member's_sign": {"agree": 7, "disagree": 0}, "on_each_pair's_order": {"agree": 0, "disagree": 0, "too_close_to_tell": 21}, "mean_difference": 0.0243, "mean_absolute_difference_as_percent_of_the_mean_size": 3.6, "mean_absolute_difference_in_changes_between_members_as_percent_of_their_mean_size": null}, "DD-PBE0 against r²SCAN": {"on_each_member's_sign": {"agree": 7, "disagree": 0}, "on_each_pair's_order": {"agree": 0, "disagree": 0, "too_close_to_tell": 21}, "mean_difference": 0.0371, "mean_absolute_difference_as_percent_of_the_mean_size": 5.5, "mean_absolute_difference_in_changes_between_members_as_percent_of_their_mean_size": null}, "HISS against r²SCAN": {"on_each_member's_sign": {"agree": 7, "disagree": 0}, "on_each_pair's_order": {"agree": 0, "disagree": 0, "too_close_to_tell": 21}, "mean_difference": 0.09, "mean_absolute_difference_as_percent_of_the_mean_size": 13.4, "mean_absolute_difference_in_changes_between_members_as_percent_of_their_mean_size": null}, "HSE06, relaxed against r²SCAN": {"on_each_member's_sign": {"agree": 7, "disagree": 0}, "on_each_pair's_order": {"agree": 0, "disagree": 0, "too_close_to_tell": 21}, "mean_difference": 0.0243, "mean_absolute_difference_as_percent_of_the_mean_size": 3.6, "mean_absolute_difference_in_changes_between_members_as_percent_of_their_mean_size": null}}}, {"quantity": "the mean over sites of log10 of the rate per second of the lowest hop found at charge +1 (the proton moves to another O), at 400 °C", "methods_and_checks": ["Plane-wave PAW DFT, in periodic amorphous cells of about 72 metal atoms that a learned potential quenched and r²SCAN relaxed. r²SCAN found the structures, and the hybrids are single points there. DD-PBE0 has 1/ε∞ of exact exchange, and HISS is a double range-separated hybrid. \"HSE06, relaxed\" is no single point, but has each structure converged again in HSE06. At each charge DFT relaxed starting structures about the site, and for a full shell that stayed there a learned potential proposed more. The lowest form at the site was taken, which needn't be the lowest in the cell. Where hops were searched, it then settled, step by step, into any lower minimum that it reaches with its electrons kept, either over less than 0.2 eV or, if that minimum is no hop away, by a way no higher than its lowest hop. Values are for the settled form unless they say otherwise. H was searched throughout one sphere, of radius 3.5 Å about an O, so its forms lie at different places. At +1 it's a hydroxyl. At −1 it was searched as H⁻ on metal, and separately as a hydroxyl beside two electrons that metals trap within 4.2 Å of the H, and a level takes the lower of those in each method unless it says otherwise. That second search mostly began by drawing two metals together as the O between them made way. It had no learned potential, hops or settling, so how fast its form arises is unknown, and charge 0 wasn't started from it. A hop moves an O or H by over 1.5 Å to another site, or changes what an H is bonded to. It keeps any trapped electrons at every minimum and saddle on its way, and in r²SCAN has a barrier back of at least 0.15 eV. Its barrier is r²SCAN's highest saddle over the start, with no zero-point energy or correction for images. Where it has several, those within 0.1 eV of that one were tested too, and some lower ones, as where its prefactor is large. Its rate adds the waiting time over any of them that lengthens the wait by a quarter or more in some method. An untested one may still be the slowest. A rate is along that one way, and counts no time in any minimum but the start. A hop's end may fall further. A single hop may be undone, so these aren't the activation energies of diffusion. A hop is a site's lowest of its sort in r²SCAN, even where the defect would sooner ionise. A site has no value where none of that sort was converged, and may have none where its search suggests a lower one, so those that have one needn't be typical. Nor has it one in a method in which the hop is shallow, with a filled level at its start or a counted saddle over the conduction edge or within 0.3 eV of it. Rates are from harmonic transition-state theory with quantum modes and no thermal expansion, times Skodje and Truhlar's tunnelling factor for a parabolic barrier. A prefactor is one saddle's rate divided by exp(−barrier/kT), so it includes the zero-point energy, which the barrier leaves out. Every method's rate has r²SCAN's prefactor, in which any other mode within 15 cm⁻¹ of zero counts as 15. Two sites of a cell that give the same values, as where they lead to one form, count once. The methods share their sites, so they can agree on a difference that is only the sites' scatter, and the margin is only about one standard error of a difference. Against the RPA at the same structures, 36 barriers of defects with H were on average 12% lower in r²SCAN, and 7 to 8% in HSE06 and DD-PBE0, while HISS's scattered by 12%. For 24 of bare vacancies, the root mean square difference was 5% in HSE06 and DD-PBE0, 10% in r²SCAN and 14% in HISS. Converged again in cells eight times as large, in r²SCAN at the lower cutoff, 61 barriers moved by 0.10 eV (root mean square; 12% of their mean), and most where the defect rearranges the film widely. Nine more had saddles whose filled level lay over r²SCAN's conduction edge or within 0.3 eV of it, and at least four of those ionised. Even with their electrons kept at the defect, the nine fell by 25% on average (17% in HSE06 at those structures), and two by over 75%. We found no measurement of single hops in a film, or of H⁻'s, so only H⁺'s long-range diffusion was tested. For H⁺ in crystalline In₂O₃, HSE06's diffusivity at 450 °C was 6 times the measured one, within our bar of 30 times, but its activation energy was 44% (0.21 eV) too high, which misses our bar of 25%. In amorphous InGaZnO₄, HSE06's diffusivity (a geometric mean of eight cells) was off from four measured ones by a factor of 12 (from the logarithms' root mean square), within the bar of 30, being about 12 times too low at 100 °C and 19 times too high at 400. Its activation energy was 54% (0.44 eV) over the slope through those four, which misses the bar of 25%, and the other methods' were 46 to 68% over. The search was widened after the first comparison, in which HSE06 had a factor of 14 and 61%. The four are from one study, by way of a later paper's figure, of films rich in H whose ratio we took to be 1:1:1, and don't lie on one line: deuterium's slope up to 200 °C is 0.89 eV, and H's from 300 °C is 1.29. In crystalline ZnO, where we set no bar as measured slopes disagree, HSE06's diffusivity at 300 °C was about 85 times two measured ones, which traps may lower. Models of films' anneals and transistors' drift that were built on like calculations have missed their tests against measurements."], "members": [{"member": "In:Ga:Zn = 2:0:1, cooled at 30 K/ps", "note": "Over 22 of 32 sites, with a standard error of about 0.49. At 1 of the 32 sites the hop is too fast for the theory in some method, and the mean takes its formula's rate all the same, up to kT/h.", "r²SCAN": 8.6, "HSE06": 8.4, "DD-PBE0": 8.4, "HISS": 7.8, "HSE06, relaxed": 8.5}, {"member": "In:Ga:Zn = 5:1:3, cooled at 10 K/ps", "note": "Over 19 of 24 sites, with a standard error of about 0.39. At 1 of the 24 sites the hop is too fast for the theory in some method, and the mean takes its formula's rate all the same, up to kT/h.", "r²SCAN": 8.6, "HSE06": 8.3, "DD-PBE0": 8.3, "HISS": 7.8, "HSE06, relaxed": 8.4}, {"member": "In:Ga:Zn = 3:1:2, cooled at 10 K/ps", "note": "Over 24 of 28 sites, with a standard error of about 0.37.", "r²SCAN": 8.6, "HSE06": 8.5, "DD-PBE0": 8.4, "HISS": 8.1, "HSE06, relaxed": 8.4}, {"member": "In:Ga:Zn = 4:2:3, cooled at 10 K/ps", "note": "Over 17 of 24 sites, with a standard error of about 0.49.", "r²SCAN": 8.6, "HSE06": 8.4, "DD-PBE0": 8.3, "HISS": 8.0, "HSE06, relaxed": 8.4}, {"member": "In:Ga:Zn = 1:1:1, cooled at 10 K/ps", "note": "Over 54 of 64 sites, with a standard error of about 0.24. At 1 of the 64 sites the hop is too fast for the theory in some method, and the mean takes its formula's rate all the same, up to kT/h.", "r²SCAN": 8.8, "HSE06": 8.6, "DD-PBE0": 8.5, "HISS": 8.0, "HSE06, relaxed": 8.6}, {"member": "In:Ga:Zn = 1:3:2, cooled at 10 K/ps", "note": "Over 30 of 32 sites, with a standard error of about 0.34.", "r²SCAN": 8.1, "HSE06": 8.0, "DD-PBE0": 7.9, "HISS": 7.6, "HSE06, relaxed": 7.9}, {"member": "In:Ga:Zn = 0:2:1, cooled at 10 K/ps", "note": "Over 27 of 32 sites, with a standard error of about 0.38.", "r²SCAN": 8.8, "HSE06": 8.6, "DD-PBE0": 8.4, "HISS": 8.1, "HSE06, relaxed": 8.6}], "agreement": {"margin": 0.69, "all methods": {"on_each_member's_sign": {"agree": 7, "disagree": 0}, "on_each_pair's_order": {"agree": 0, "disagree": 0, "too_close_to_tell": 21}}, "HSE06 against r²SCAN": {"on_each_member's_sign": {"agree": 7, "disagree": 0}, "on_each_pair's_order": {"agree": 0, "disagree": 0, "too_close_to_tell": 21}, "mean_difference": -0.186, "mean_absolute_difference_as_percent_of_the_mean_size": 2.2, "mean_absolute_difference_in_changes_between_members_as_percent_of_their_mean_size": null}, "DD-PBE0 against r²SCAN": {"on_each_member's_sign": {"agree": 7, "disagree": 0}, "on_each_pair's_order": {"agree": 0, "disagree": 0, "too_close_to_tell": 21}, "mean_difference": -0.271, "mean_absolute_difference_as_percent_of_the_mean_size": 3.2, "mean_absolute_difference_in_changes_between_members_as_percent_of_their_mean_size": null}, "HISS against r²SCAN": {"on_each_member's_sign": {"agree": 7, "disagree": 0}, "on_each_pair's_order": {"agree": 0, "disagree": 0, "too_close_to_tell": 21}, "mean_difference": -0.671, "mean_absolute_difference_as_percent_of_the_mean_size": 7.8, "mean_absolute_difference_in_changes_between_members_as_percent_of_their_mean_size": null}, "HSE06, relaxed against r²SCAN": {"on_each_member's_sign": {"agree": 7, "disagree": 0}, "on_each_pair's_order": {"agree": 2, "disagree": 0, "too_close_to_tell": 19}, "mean_difference": -0.186, "mean_absolute_difference_as_percent_of_the_mean_size": 2.2, "mean_absolute_difference_in_changes_between_members_as_percent_of_their_mean_size": null}}}, {"quantity": "the mean over sites of the barrier of the lowest hop found at charge −1 (H moves among the metals), in eV", "methods_and_checks": ["Plane-wave PAW DFT, in periodic amorphous cells of about 72 metal atoms that a learned potential quenched and r²SCAN relaxed. r²SCAN found the structures, and the hybrids are single points there. DD-PBE0 has 1/ε∞ of exact exchange, and HISS is a double range-separated hybrid. \"HSE06, relaxed\" is no single point, but has each structure converged again in HSE06. At each charge DFT relaxed starting structures about the site, and for a full shell that stayed there a learned potential proposed more. The lowest form at the site was taken, which needn't be the lowest in the cell. Where hops were searched, it then settled, step by step, into any lower minimum that it reaches with its electrons kept, either over less than 0.2 eV or, if that minimum is no hop away, by a way no higher than its lowest hop. Values are for the settled form unless they say otherwise. H was searched throughout one sphere, of radius 3.5 Å about an O, so its forms lie at different places. At +1 it's a hydroxyl. At −1 it was searched as H⁻ on metal, and separately as a hydroxyl beside two electrons that metals trap within 4.2 Å of the H, and a level takes the lower of those in each method unless it says otherwise. That second search mostly began by drawing two metals together as the O between them made way. It had no learned potential, hops or settling, so how fast its form arises is unknown, and charge 0 wasn't started from it. A hop moves an O or H by over 1.5 Å to another site, or changes what an H is bonded to. It keeps any trapped electrons at every minimum and saddle on its way, and in r²SCAN has a barrier back of at least 0.15 eV. Its barrier is r²SCAN's highest saddle over the start, with no zero-point energy or correction for images. Where it has several, those within 0.1 eV of that one were tested too, and some lower ones, as where its prefactor is large. Its rate adds the waiting time over any of them that lengthens the wait by a quarter or more in some method. An untested one may still be the slowest. A rate is along that one way, and counts no time in any minimum but the start. A hop's end may fall further. A single hop may be undone, so these aren't the activation energies of diffusion. A hop is a site's lowest of its sort in r²SCAN, even where the defect would sooner ionise. A site has no value where none of that sort was converged, and may have none where its search suggests a lower one, so those that have one needn't be typical. Nor has it one in a method in which the hop is shallow, with a filled level at its start or a counted saddle over the conduction edge or within 0.3 eV of it. Two sites of a cell that give the same values, as where they lead to one form, count once. The methods share their sites, so they can agree on a difference that is only the sites' scatter, and the margin is only about one standard error of a difference. Against the RPA at the same structures, 36 barriers of defects with H were on average 12% lower in r²SCAN, and 7 to 8% in HSE06 and DD-PBE0, while HISS's scattered by 12%. For 24 of bare vacancies, the root mean square difference was 5% in HSE06 and DD-PBE0, 10% in r²SCAN and 14% in HISS. Converged again in cells eight times as large, in r²SCAN at the lower cutoff, 61 barriers moved by 0.10 eV (root mean square; 12% of their mean), and most where the defect rearranges the film widely. Nine more had saddles whose filled level lay over r²SCAN's conduction edge or within 0.3 eV of it, and at least four of those ionised. Even with their electrons kept at the defect, the nine fell by 25% on average (17% in HSE06 at those structures), and two by over 75%. We found no measurement of single hops in a film, or of H⁻'s, so only H⁺'s long-range diffusion was tested. For H⁺ in crystalline In₂O₃, HSE06's diffusivity at 450 °C was 6 times the measured one, within our bar of 30 times, but its activation energy was 44% (0.21 eV) too high, which misses our bar of 25%. In amorphous InGaZnO₄, HSE06's diffusivity (a geometric mean of eight cells) was off from four measured ones by a factor of 12 (from the logarithms' root mean square), within the bar of 30, being about 12 times too low at 100 °C and 19 times too high at 400. Its activation energy was 54% (0.44 eV) over the slope through those four, which misses the bar of 25%, and the other methods' were 46 to 68% over. The search was widened after the first comparison, in which HSE06 had a factor of 14 and 61%. The four are from one study, by way of a later paper's figure, of films rich in H whose ratio we took to be 1:1:1, and don't lie on one line: deuterium's slope up to 200 °C is 0.89 eV, and H's from 300 °C is 1.29. In crystalline ZnO, where we set no bar as measured slopes disagree, HSE06's diffusivity at 300 °C was about 85 times two measured ones, which traps may lower. Models of films' anneals and transistors' drift that were built on like calculations have missed their tests against measurements."], "members": [{"member": "In:Ga:Zn = 2:0:1, cooled at 30 K/ps", "note": "Over 26 of 32 sites, with a standard error of about 0.09. In r²SCAN the defect would probably ionise first at 12 of them, and the hop is shallow at 11 of them, where a larger cell would probably lower its barrier.", "HSE06": 0.94, "DD-PBE0": 0.94, "HISS": 1.02, "HSE06, relaxed": 0.93}, {"member": "In:Ga:Zn = 5:1:3, cooled at 10 K/ps", "note": "Over 23 of 24 sites, with a standard error of about 0.07. In r²SCAN the defect would probably ionise first at 7 of them, and the hop is shallow at 9 of them, where a larger cell would probably lower its barrier.", "HSE06": 0.77, "DD-PBE0": 0.78, "HISS": 0.82, "HSE06, relaxed": 0.77}, {"member": "In:Ga:Zn = 3:1:2, cooled at 10 K/ps", "note": "Over 22 of 28 sites, with a standard error of about 0.09. In r²SCAN the defect would probably ionise first at 9 of them.", "r²SCAN": 0.83, "HSE06": 0.84, "DD-PBE0": 0.84, "HISS": 0.91, "HSE06, relaxed": 0.83}, {"member": "In:Ga:Zn = 4:2:3, cooled at 10 K/ps", "note": "Over 19 of 24 sites, with a standard error of about 0.11. In r²SCAN the defect would probably ionise first at 3 of them.", "r²SCAN": 0.74, "HSE06": 0.76, "DD-PBE0": 0.77, "HISS": 0.83, "HSE06, relaxed": 0.76}, {"member": "In:Ga:Zn = 1:1:1, cooled at 10 K/ps", "note": "Over 51 of 64 sites, with a standard error of about 0.05. In r²SCAN the defect would probably ionise first at 7 of them.", "r²SCAN": 0.78, "HSE06": 0.8, "DD-PBE0": 0.81, "HISS": 0.86, "HSE06, relaxed": 0.8}, {"member": "In:Ga:Zn = 1:3:2, cooled at 10 K/ps", "note": "Over 29 of 32 sites, with a standard error of about 0.05. In r²SCAN the defect would probably ionise first at 1 of them.", "r²SCAN": 0.7, "HSE06": 0.72, "DD-PBE0": 0.73, "HISS": 0.77, "HSE06, relaxed": 0.72}, {"member": "In:Ga:Zn = 0:2:1, cooled at 10 K/ps", "note": "Over 29 of 32 sites, with a standard error of about 0.05.", "r²SCAN": 0.82, "HSE06": 0.83, "DD-PBE0": 0.84, "HISS": 0.87, "HSE06, relaxed": 0.83}], "agreement": {"margin": 0.15, "all methods": {"on_each_member's_sign": {"agree": 7, "disagree": 0}, "on_each_pair's_order": {"agree": 3, "disagree": 0, "too_close_to_tell": 18}}, "DD-PBE0 against HSE06": {"on_each_member's_sign": {"agree": 7, "disagree": 0}, "on_each_pair's_order": {"agree": 3, "disagree": 0, "too_close_to_tell": 18}, "mean_difference": 0.00714, "mean_absolute_difference_as_percent_of_the_mean_size": 0.9, "mean_absolute_difference_in_changes_between_members_as_percent_of_their_mean_size": null}, "HISS against HSE06": {"on_each_member's_sign": {"agree": 7, "disagree": 0}, "on_each_pair's_order": {"agree": 3, "disagree": 0, "too_close_to_tell": 18}, "mean_difference": 0.06, "mean_absolute_difference_as_percent_of_the_mean_size": 7.4, "mean_absolute_difference_in_changes_between_members_as_percent_of_their_mean_size": null}, "HSE06, relaxed against HSE06": {"on_each_member's_sign": {"agree": 7, "disagree": 0}, "on_each_pair's_order": {"agree": 3, "disagree": 0, "too_close_to_tell": 18}, "mean_difference": -0.00286, "mean_absolute_difference_as_percent_of_the_mean_size": 0.4, "mean_absolute_difference_in_changes_between_members_as_percent_of_their_mean_size": null}, "r²SCAN against HSE06": {"on_each_member's_sign": {"agree": 5, "disagree": 0}, "on_each_pair's_order": {"agree": 0, "disagree": 0, "too_close_to_tell": 10}, "mean_difference": -0.016, "mean_absolute_difference_as_percent_of_the_mean_size": 2.0, "mean_absolute_difference_in_changes_between_members_as_percent_of_their_mean_size": null}}}, {"quantity": "the mean over sites of log10 of the rate per second of the lowest hop found at charge −1 (H moves among the metals), at 400 °C", "methods_and_checks": ["Plane-wave PAW DFT, in periodic amorphous cells of about 72 metal atoms that a learned potential quenched and r²SCAN relaxed. r²SCAN found the structures, and the hybrids are single points there. DD-PBE0 has 1/ε∞ of exact exchange, and HISS is a double range-separated hybrid. \"HSE06, relaxed\" is no single point, but has each structure converged again in HSE06. At each charge DFT relaxed starting structures about the site, and for a full shell that stayed there a learned potential proposed more. The lowest form at the site was taken, which needn't be the lowest in the cell. Where hops were searched, it then settled, step by step, into any lower minimum that it reaches with its electrons kept, either over less than 0.2 eV or, if that minimum is no hop away, by a way no higher than its lowest hop. Values are for the settled form unless they say otherwise. H was searched throughout one sphere, of radius 3.5 Å about an O, so its forms lie at different places. At +1 it's a hydroxyl. At −1 it was searched as H⁻ on metal, and separately as a hydroxyl beside two electrons that metals trap within 4.2 Å of the H, and a level takes the lower of those in each method unless it says otherwise. That second search mostly began by drawing two metals together as the O between them made way. It had no learned potential, hops or settling, so how fast its form arises is unknown, and charge 0 wasn't started from it. A hop moves an O or H by over 1.5 Å to another site, or changes what an H is bonded to. It keeps any trapped electrons at every minimum and saddle on its way, and in r²SCAN has a barrier back of at least 0.15 eV. Its barrier is r²SCAN's highest saddle over the start, with no zero-point energy or correction for images. Where it has several, those within 0.1 eV of that one were tested too, and some lower ones, as where its prefactor is large. Its rate adds the waiting time over any of them that lengthens the wait by a quarter or more in some method. An untested one may still be the slowest. A rate is along that one way, and counts no time in any minimum but the start. A hop's end may fall further. A single hop may be undone, so these aren't the activation energies of diffusion. A hop is a site's lowest of its sort in r²SCAN, even where the defect would sooner ionise. A site has no value where none of that sort was converged, and may have none where its search suggests a lower one, so those that have one needn't be typical. Nor has it one in a method in which the hop is shallow, with a filled level at its start or a counted saddle over the conduction edge or within 0.3 eV of it. Rates are from harmonic transition-state theory with quantum modes and no thermal expansion, times Skodje and Truhlar's tunnelling factor for a parabolic barrier. A prefactor is one saddle's rate divided by exp(−barrier/kT), so it includes the zero-point energy, which the barrier leaves out. Every method's rate has r²SCAN's prefactor, in which any other mode within 15 cm⁻¹ of zero counts as 15. Two sites of a cell that give the same values, as where they lead to one form, count once. The methods share their sites, so they can agree on a difference that is only the sites' scatter, and the margin is only about one standard error of a difference. Against the RPA at the same structures, 36 barriers of defects with H were on average 12% lower in r²SCAN, and 7 to 8% in HSE06 and DD-PBE0, while HISS's scattered by 12%. For 24 of bare vacancies, the root mean square difference was 5% in HSE06 and DD-PBE0, 10% in r²SCAN and 14% in HISS. Converged again in cells eight times as large, in r²SCAN at the lower cutoff, 61 barriers moved by 0.10 eV (root mean square; 12% of their mean), and most where the defect rearranges the film widely. Nine more had saddles whose filled level lay over r²SCAN's conduction edge or within 0.3 eV of it, and at least four of those ionised. Even with their electrons kept at the defect, the nine fell by 25% on average (17% in HSE06 at those structures), and two by over 75%. We found no measurement of single hops in a film, or of H⁻'s, so only H⁺'s long-range diffusion was tested. For H⁺ in crystalline In₂O₃, HSE06's diffusivity at 450 °C was 6 times the measured one, within our bar of 30 times, but its activation energy was 44% (0.21 eV) too high, which misses our bar of 25%. In amorphous InGaZnO₄, HSE06's diffusivity (a geometric mean of eight cells) was off from four measured ones by a factor of 12 (from the logarithms' root mean square), within the bar of 30, being about 12 times too low at 100 °C and 19 times too high at 400. Its activation energy was 54% (0.44 eV) over the slope through those four, which misses the bar of 25%, and the other methods' were 46 to 68% over. The search was widened after the first comparison, in which HSE06 had a factor of 14 and 61%. The four are from one study, by way of a later paper's figure, of films rich in H whose ratio we took to be 1:1:1, and don't lie on one line: deuterium's slope up to 200 °C is 0.89 eV, and H's from 300 °C is 1.29. In crystalline ZnO, where we set no bar as measured slopes disagree, HSE06's diffusivity at 300 °C was about 85 times two measured ones, which traps may lower. Models of films' anneals and transistors' drift that were built on like calculations have missed their tests against measurements."], "members": [{"member": "In:Ga:Zn = 2:0:1, cooled at 30 K/ps", "note": "Over 26 of 32 sites, with a standard error of about 0.62. In r²SCAN the defect would probably ionise first at 12 of them, and the hop is shallow at 11 of them, where a larger cell would probably lower its barrier. At 1 of the 32 sites the hop is too fast for the theory in some method, and the mean takes its formula's rate all the same, up to kT/h.", "HSE06": 6.2, "DD-PBE0": 6.2, "HISS": 5.6, "HSE06, relaxed": 6.2}, {"member": "In:Ga:Zn = 5:1:3, cooled at 10 K/ps", "note": "Over 23 of 24 sites, with a standard error of about 0.56. In r²SCAN the defect would probably ionise first at 7 of them, and the hop is shallow at 9 of them, where a larger cell would probably lower its barrier.", "HSE06": 7.3, "DD-PBE0": 7.3, "HISS": 6.9, "HSE06, relaxed": 7.3}, {"member": "In:Ga:Zn = 3:1:2, cooled at 10 K/ps", "note": "Over 22 of 28 sites, with a standard error of about 0.60. In r²SCAN the defect would probably ionise first at 9 of them.", "r²SCAN": 7.0, "HSE06": 6.9, "DD-PBE0": 6.9, "HISS": 6.4, "HSE06, relaxed": 7.0}, {"member": "In:Ga:Zn = 4:2:3, cooled at 10 K/ps", "note": "Over 19 of 24 sites, with a standard error of about 0.72. In r²SCAN the defect would probably ionise first at 3 of them.", "r²SCAN": 7.6, "HSE06": 7.4, "DD-PBE0": 7.3, "HISS": 6.8, "HSE06, relaxed": 7.4}, {"member": "In:Ga:Zn = 1:1:1, cooled at 10 K/ps", "note": "Over 51 of 64 sites, with a standard error of about 0.33. In r²SCAN the defect would probably ionise first at 7 of them.", "r²SCAN": 7.4, "HSE06": 7.2, "DD-PBE0": 7.2, "HISS": 6.7, "HSE06, relaxed": 7.2}, {"member": "In:Ga:Zn = 1:3:2, cooled at 10 K/ps", "note": "Over 29 of 32 sites, with a standard error of about 0.39. In r²SCAN the defect would probably ionise first at 1 of them. At 1 of the 32 sites the hop is too fast for the theory in some method, and the mean takes its formula's rate all the same, up to kT/h.", "r²SCAN": 7.5, "HSE06": 7.4, "DD-PBE0": 7.3, "HISS": 7.0, "HSE06, relaxed": 7.4}, {"member": "In:Ga:Zn = 0:2:1, cooled at 10 K/ps", "note": "Over 29 of 32 sites, with a standard error of about 0.39.", "r²SCAN": 6.9, "HSE06": 6.8, "DD-PBE0": 6.7, "HISS": 6.5, "HSE06, relaxed": 6.8}], "agreement": {"margin": 1.03, "all methods": {"on_each_member's_sign": {"agree": 7, "disagree": 0}, "on_each_pair's_order": {"agree": 3, "disagree": 0, "too_close_to_tell": 18}}, "DD-PBE0 against HSE06": {"on_each_member's_sign": {"agree": 7, "disagree": 0}, "on_each_pair's_order": {"agree": 3, "disagree": 0, "too_close_to_tell": 18}, "mean_difference": -0.0429, "mean_absolute_difference_as_percent_of_the_mean_size": 0.6, "mean_absolute_difference_in_changes_between_members_as_percent_of_their_mean_size": null}, "HISS against HSE06": {"on_each_member's_sign": {"agree": 7, "disagree": 0}, "on_each_pair's_order": {"agree": 3, "disagree": 0, "too_close_to_tell": 18}, "mean_difference": -0.471, "mean_absolute_difference_as_percent_of_the_mean_size": 6.7, "mean_absolute_difference_in_changes_between_members_as_percent_of_their_mean_size": null}, "HSE06, relaxed against HSE06": {"on_each_member's_sign": {"agree": 7, "disagree": 0}, "on_each_pair's_order": {"agree": 3, "disagree": 0, "too_close_to_tell": 18}, "mean_difference": 0.0143, "mean_absolute_difference_as_percent_of_the_mean_size": 0.2, "mean_absolute_difference_in_changes_between_members_as_percent_of_their_mean_size": null}, "r²SCAN against HSE06": {"on_each_member's_sign": {"agree": 5, "disagree": 0}, "on_each_pair's_order": {"agree": 0, "disagree": 0, "too_close_to_tell": 10}, "mean_difference": 0.14, "mean_absolute_difference_as_percent_of_the_mean_size": 2.0, "mean_absolute_difference_in_changes_between_members_as_percent_of_their_mean_size": null}}}, {"quantity": "the mean over sites of the barrier of the lowest hop found at charge −1 (from H on metal to a hydroxyl), in eV", "methods_and_checks": ["Plane-wave PAW DFT, in periodic amorphous cells of about 72 metal atoms that a learned potential quenched and r²SCAN relaxed. r²SCAN found the structures, and the hybrids are single points there. DD-PBE0 has 1/ε∞ of exact exchange, and HISS is a double range-separated hybrid. \"HSE06, relaxed\" is no single point, but has each structure converged again in HSE06. At each charge DFT relaxed starting structures about the site, and for a full shell that stayed there a learned potential proposed more. The lowest form at the site was taken, which needn't be the lowest in the cell. Where hops were searched, it then settled, step by step, into any lower minimum that it reaches with its electrons kept, either over less than 0.2 eV or, if that minimum is no hop away, by a way no higher than its lowest hop. Values are for the settled form unless they say otherwise. H was searched throughout one sphere, of radius 3.5 Å about an O, so its forms lie at different places. At +1 it's a hydroxyl. At −1 it was searched as H⁻ on metal, and separately as a hydroxyl beside two electrons that metals trap within 4.2 Å of the H, and a level takes the lower of those in each method unless it says otherwise. That second search mostly began by drawing two metals together as the O between them made way. It had no learned potential, hops or settling, so how fast its form arises is unknown, and charge 0 wasn't started from it. A hop moves an O or H by over 1.5 Å to another site, or changes what an H is bonded to. It keeps any trapped electrons at every minimum and saddle on its way, and in r²SCAN has a barrier back of at least 0.15 eV. Its barrier is r²SCAN's highest saddle over the start, with no zero-point energy or correction for images. Where it has several, those within 0.1 eV of that one were tested too, and some lower ones, as where its prefactor is large. Its rate adds the waiting time over any of them that lengthens the wait by a quarter or more in some method. An untested one may still be the slowest. A rate is along that one way, and counts no time in any minimum but the start. A hop's end may fall further. A single hop may be undone, so these aren't the activation energies of diffusion. A hop is a site's lowest of its sort in r²SCAN, even where the defect would sooner ionise. A site has no value where none of that sort was converged, and may have none where its search suggests a lower one, so those that have one needn't be typical. Nor has it one in a method in which the hop is shallow, with a filled level at its start or a counted saddle over the conduction edge or within 0.3 eV of it. Two sites of a cell that give the same values, as where they lead to one form, count once. The methods share their sites, so they can agree on a difference that is only the sites' scatter, and the margin is only about one standard error of a difference. Against the RPA at the same structures, 36 barriers of defects with H were on average 12% lower in r²SCAN, and 7 to 8% in HSE06 and DD-PBE0, while HISS's scattered by 12%. For 24 of bare vacancies, the root mean square difference was 5% in HSE06 and DD-PBE0, 10% in r²SCAN and 14% in HISS. Converged again in cells eight times as large, in r²SCAN at the lower cutoff, 61 barriers moved by 0.10 eV (root mean square; 12% of their mean), and most where the defect rearranges the film widely. Nine more had saddles whose filled level lay over r²SCAN's conduction edge or within 0.3 eV of it, and at least four of those ionised. Even with their electrons kept at the defect, the nine fell by 25% on average (17% in HSE06 at those structures), and two by over 75%. We found no measurement of single hops in a film, or of H⁻'s, so only H⁺'s long-range diffusion was tested. For H⁺ in crystalline In₂O₃, HSE06's diffusivity at 450 °C was 6 times the measured one, within our bar of 30 times, but its activation energy was 44% (0.21 eV) too high, which misses our bar of 25%. In amorphous InGaZnO₄, HSE06's diffusivity (a geometric mean of eight cells) was off from four measured ones by a factor of 12 (from the logarithms' root mean square), within the bar of 30, being about 12 times too low at 100 °C and 19 times too high at 400. Its activation energy was 54% (0.44 eV) over the slope through those four, which misses the bar of 25%, and the other methods' were 46 to 68% over. The search was widened after the first comparison, in which HSE06 had a factor of 14 and 61%. The four are from one study, by way of a later paper's figure, of films rich in H whose ratio we took to be 1:1:1, and don't lie on one line: deuterium's slope up to 200 °C is 0.89 eV, and H's from 300 °C is 1.29. In crystalline ZnO, where we set no bar as measured slopes disagree, HSE06's diffusivity at 300 °C was about 85 times two measured ones, which traps may lower. Models of films' anneals and transistors' drift that were built on like calculations have missed their tests against measurements."], "members": [{"member": "In:Ga:Zn = 2:0:1, cooled at 30 K/ps", "note": "Over 9 of 32 sites, with a standard error of about 0.13. In r²SCAN the defect would probably ionise first at 5 of them, and the hop is shallow at 7 of them, where a larger cell would probably lower its barrier.", "HSE06": 1.25, "DD-PBE0": 1.26, "HISS": 1.48, "HSE06, relaxed": 1.23}, {"member": "In:Ga:Zn = 5:1:3, cooled at 10 K/ps", "note": "Over 4 of 24 sites, with a standard error of about 0.08. In r²SCAN the defect would probably ionise first at 1 of them, and the hop is shallow at 4 of them, where a larger cell would probably lower its barrier.", "HSE06": 0.97, "DD-PBE0": 0.99, "HISS": 1.19, "HSE06, relaxed": 0.97}, {"member": "In:Ga:Zn = 3:1:2, cooled at 10 K/ps", "note": "Over 8 of 28 sites, with a standard error of about 0.16. In r²SCAN the defect would probably ionise first at 3 of them, and the hop is shallow at 6 of them, where a larger cell would probably lower its barrier.", "HSE06": 1.27, "DD-PBE0": 1.3, "HISS": 1.49, "HSE06, relaxed": 1.26}, {"member": "In:Ga:Zn = 4:2:3, cooled at 10 K/ps", "note": "Over 11 of 24 sites, with a standard error of about 0.14. In r²SCAN the hop is shallow at 6 of them, where a larger cell would probably lower its barrier.", "HSE06": 1.13, "DD-PBE0": 1.16, "HISS": 1.33, "HSE06, relaxed": 1.13}, {"member": "In:Ga:Zn = 1:1:1, cooled at 10 K/ps", "note": "Over 21 of 64 sites, with a standard error of about 0.10. In r²SCAN the defect would probably ionise first at 3 of them, and the hop is shallow at 12 of them, where a larger cell would probably lower its barrier.", "HSE06": 1.22, "DD-PBE0": 1.26, "HISS": 1.39, "HSE06, relaxed": 1.22}, {"member": "In:Ga:Zn = 1:3:2, cooled at 10 K/ps", "note": "Over 19 of 32 sites, with a standard error of about 0.07. In r²SCAN the defect would probably ionise first at 1 of them, and the hop is shallow at 7 of them, where a larger cell would probably lower its barrier.", "HSE06": 1.04, "DD-PBE0": 1.09, "HISS": 1.2, "HSE06, relaxed": 1.05}, {"member": "In:Ga:Zn = 0:2:1, cooled at 10 K/ps", "note": "Over 19 of 32 sites, with a standard error of about 0.10.", "r²SCAN": 1.51, "HSE06": 1.58, "DD-PBE0": 1.66, "HISS": 1.79, "HSE06, relaxed": 1.58}], "agreement": {"margin": 0.23, "all methods": {"on_each_member's_sign": {"agree": 7, "disagree": 0}, "on_each_pair's_order": {"agree": 8, "disagree": 0, "too_close_to_tell": 13}}, "DD-PBE0 against HSE06": {"on_each_member's_sign": {"agree": 7, "disagree": 0}, "on_each_pair's_order": {"agree": 9, "disagree": 0, "too_close_to_tell": 12}, "mean_difference": 0.0371, "mean_absolute_difference_as_percent_of_the_mean_size": 3.1, "mean_absolute_difference_in_changes_between_members_as_percent_of_their_mean_size": null}, "HISS against HSE06": {"on_each_member's_sign": {"agree": 7, "disagree": 0}, "on_each_pair's_order": {"agree": 8, "disagree": 0, "too_close_to_tell": 13}, "mean_difference": 0.201, "mean_absolute_difference_as_percent_of_the_mean_size": 16.7, "mean_absolute_difference_in_changes_between_members_as_percent_of_their_mean_size": null}, "HSE06, relaxed against HSE06": {"on_each_member's_sign": {"agree": 7, "disagree": 0}, "on_each_pair's_order": {"agree": 9, "disagree": 0, "too_close_to_tell": 12}, "mean_difference": -0.00286, "mean_absolute_difference_as_percent_of_the_mean_size": 0.5, "mean_absolute_difference_in_changes_between_members_as_percent_of_their_mean_size": null}}}, {"quantity": "the mean over sites of log10 of the rate per second of the lowest hop found at charge −1 (from H on metal to a hydroxyl), at 400 °C", "methods_and_checks": ["Plane-wave PAW DFT, in periodic amorphous cells of about 72 metal atoms that a learned potential quenched and r²SCAN relaxed. r²SCAN found the structures, and the hybrids are single points there. DD-PBE0 has 1/ε∞ of exact exchange, and HISS is a double range-separated hybrid. \"HSE06, relaxed\" is no single point, but has each structure converged again in HSE06. At each charge DFT relaxed starting structures about the site, and for a full shell that stayed there a learned potential proposed more. The lowest form at the site was taken, which needn't be the lowest in the cell. Where hops were searched, it then settled, step by step, into any lower minimum that it reaches with its electrons kept, either over less than 0.2 eV or, if that minimum is no hop away, by a way no higher than its lowest hop. Values are for the settled form unless they say otherwise. H was searched throughout one sphere, of radius 3.5 Å about an O, so its forms lie at different places. At +1 it's a hydroxyl. At −1 it was searched as H⁻ on metal, and separately as a hydroxyl beside two electrons that metals trap within 4.2 Å of the H, and a level takes the lower of those in each method unless it says otherwise. That second search mostly began by drawing two metals together as the O between them made way. It had no learned potential, hops or settling, so how fast its form arises is unknown, and charge 0 wasn't started from it. A hop moves an O or H by over 1.5 Å to another site, or changes what an H is bonded to. It keeps any trapped electrons at every minimum and saddle on its way, and in r²SCAN has a barrier back of at least 0.15 eV. Its barrier is r²SCAN's highest saddle over the start, with no zero-point energy or correction for images. Where it has several, those within 0.1 eV of that one were tested too, and some lower ones, as where its prefactor is large. Its rate adds the waiting time over any of them that lengthens the wait by a quarter or more in some method. An untested one may still be the slowest. A rate is along that one way, and counts no time in any minimum but the start. A hop's end may fall further. A single hop may be undone, so these aren't the activation energies of diffusion. A hop is a site's lowest of its sort in r²SCAN, even where the defect would sooner ionise. A site has no value where none of that sort was converged, and may have none where its search suggests a lower one, so those that have one needn't be typical. Nor has it one in a method in which the hop is shallow, with a filled level at its start or a counted saddle over the conduction edge or within 0.3 eV of it. Rates are from harmonic transition-state theory with quantum modes and no thermal expansion, times Skodje and Truhlar's tunnelling factor for a parabolic barrier. A prefactor is one saddle's rate divided by exp(−barrier/kT), so it includes the zero-point energy, which the barrier leaves out. Every method's rate has r²SCAN's prefactor, in which any other mode within 15 cm⁻¹ of zero counts as 15. Two sites of a cell that give the same values, as where they lead to one form, count once. The methods share their sites, so they can agree on a difference that is only the sites' scatter, and the margin is only about one standard error of a difference. Against the RPA at the same structures, 36 barriers of defects with H were on average 12% lower in r²SCAN, and 7 to 8% in HSE06 and DD-PBE0, while HISS's scattered by 12%. For 24 of bare vacancies, the root mean square difference was 5% in HSE06 and DD-PBE0, 10% in r²SCAN and 14% in HISS. Converged again in cells eight times as large, in r²SCAN at the lower cutoff, 61 barriers moved by 0.10 eV (root mean square; 12% of their mean), and most where the defect rearranges the film widely. Nine more had saddles whose filled level lay over r²SCAN's conduction edge or within 0.3 eV of it, and at least four of those ionised. Even with their electrons kept at the defect, the nine fell by 25% on average (17% in HSE06 at those structures), and two by over 75%. We found no measurement of single hops in a film, or of H⁻'s, so only H⁺'s long-range diffusion was tested. For H⁺ in crystalline In₂O₃, HSE06's diffusivity at 450 °C was 6 times the measured one, within our bar of 30 times, but its activation energy was 44% (0.21 eV) too high, which misses our bar of 25%. In amorphous InGaZnO₄, HSE06's diffusivity (a geometric mean of eight cells) was off from four measured ones by a factor of 12 (from the logarithms' root mean square), within the bar of 30, being about 12 times too low at 100 °C and 19 times too high at 400. Its activation energy was 54% (0.44 eV) over the slope through those four, which misses the bar of 25%, and the other methods' were 46 to 68% over. The search was widened after the first comparison, in which HSE06 had a factor of 14 and 61%. The four are from one study, by way of a later paper's figure, of films rich in H whose ratio we took to be 1:1:1, and don't lie on one line: deuterium's slope up to 200 °C is 0.89 eV, and H's from 300 °C is 1.29. In crystalline ZnO, where we set no bar as measured slopes disagree, HSE06's diffusivity at 300 °C was about 85 times two measured ones, which traps may lower. Models of films' anneals and transistors' drift that were built on like calculations have missed their tests against measurements."], "members": [{"member": "In:Ga:Zn = 2:0:1, cooled at 30 K/ps", "note": "Over 9 of 32 sites, with a standard error of about 0.86. In r²SCAN the defect would probably ionise first at 5 of them, and the hop is shallow at 7 of them, where a larger cell would probably lower its barrier.", "HSE06": 4.9, "DD-PBE0": 4.8, "HISS": 3.2, "HSE06, relaxed": 5.1}, {"member": "In:Ga:Zn = 5:1:3, cooled at 10 K/ps", "note": "Over 4 of 24 sites, with a standard error of about 0.35. In r²SCAN the defect would probably ionise first at 1 of them, and the hop is shallow at 4 of them, where a larger cell would probably lower its barrier.", "HSE06": 6.6, "DD-PBE0": 6.5, "HISS": 5.1, "HSE06, relaxed": 6.7}, {"member": "In:Ga:Zn = 3:1:2, cooled at 10 K/ps", "note": "Over 8 of 28 sites, with a standard error of about 1.26. In r²SCAN the defect would probably ionise first at 3 of them, and the hop is shallow at 6 of them, where a larger cell would probably lower its barrier.", "HSE06": 4.4, "DD-PBE0": 4.2, "HISS": 2.8, "HSE06, relaxed": 4.5}, {"member": "In:Ga:Zn = 4:2:3, cooled at 10 K/ps", "note": "Over 11 of 24 sites, with a standard error of about 1.03. In r²SCAN the hop is shallow at 6 of them, where a larger cell would probably lower its barrier.", "HSE06": 5.5, "DD-PBE0": 5.3, "HISS": 4.0, "HSE06, relaxed": 5.5}, {"member": "In:Ga:Zn = 1:1:1, cooled at 10 K/ps", "note": "Over 20 of 64 sites, with a standard error of about 0.67. In r²SCAN the defect would probably ionise first at 3 of them, and the hop is shallow at 12 of them, where a larger cell would probably lower its barrier.", "HSE06": 4.8, "DD-PBE0": 4.6, "HISS": 3.6, "HSE06, relaxed": 4.9}, {"member": "In:Ga:Zn = 1:3:2, cooled at 10 K/ps", "note": "Over 19 of 32 sites, with a standard error of about 0.52. In r²SCAN the defect would probably ionise first at 1 of them, and the hop is shallow at 7 of them, where a larger cell would probably lower its barrier.", "HSE06": 5.7, "DD-PBE0": 5.4, "HISS": 4.5, "HSE06, relaxed": 5.6}, {"member": "In:Ga:Zn = 0:2:1, cooled at 10 K/ps", "note": "Over 19 of 32 sites, with a standard error of about 0.72.", "r²SCAN": 2.6, "HSE06": 2.0, "DD-PBE0": 1.4, "HISS": 0.5, "HSE06, relaxed": 2.0}], "agreement": {"margin": 1.77, "all methods": {"on_each_member's_sign": {"agree": 6, "disagree": 0, "too_close_to_tell": 1}, "on_each_pair's_order": {"agree": 7, "disagree": 0, "too_close_to_tell": 14}}, "DD-PBE0 against HSE06": {"on_each_member's_sign": {"agree": 6, "disagree": 0, "too_close_to_tell": 1}, "on_each_pair's_order": {"agree": 8, "disagree": 0, "too_close_to_tell": 13}, "mean_difference": -0.243, "mean_absolute_difference_as_percent_of_the_mean_size": 5.0, "mean_absolute_difference_in_changes_between_members_as_percent_of_their_mean_size": null}, "HISS against HSE06": {"on_each_member's_sign": {"agree": 6, "disagree": 0, "too_close_to_tell": 1}, "on_each_pair's_order": {"agree": 7, "disagree": 0, "too_close_to_tell": 14}, "mean_difference": -1.46, "mean_absolute_difference_as_percent_of_the_mean_size": 30.1, "mean_absolute_difference_in_changes_between_members_as_percent_of_their_mean_size": null}, "HSE06, relaxed against HSE06": {"on_each_member's_sign": {"agree": 7, "disagree": 0}, "on_each_pair's_order": {"agree": 8, "disagree": 0, "too_close_to_tell": 13}, "mean_difference": 0.0571, "mean_absolute_difference_as_percent_of_the_mean_size": 1.8, "mean_absolute_difference_in_changes_between_members_as_percent_of_their_mean_size": null}}}]}